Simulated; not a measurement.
{"material": "Ag in Ir at 850 K", "family": "solutes at the grain boundaries of liners, plugs and other chip metals", "design": {"metal": "Ir", "solute": "Ag", "kelvin": 850}, "subject": "A solute's segregation to high-angle grain boundaries of a metal", "method": "The DFT code: r²SCAN with PAW at 420 eV and Gaussian smearing of 0.2 eV, extrapolated to none, with spin where the host is Co, and a starting spin on solutes that may keep one. One solute lies in a crystal of 96 to 128 atoms, or at one of three high-angle boundaries in a periodic bicrystal of 80 to 112. The learned potential PET-OMat (or PET-MAD, for Ti, and for O and F in Co, Mo and W) picks up to four sites at each, and DFT relaxes them. The boundaries' widths, the harmonic vibrations and the thermal expansion come from such a potential. White and Coghlan's isotherm combines the sites. Each energy is corrected, from DFT's stress, for the strain that the cell would release if the grain could swell or the boundary widen. The boundary's stiffness is the potential's.", "check_against_measurements": {"summary": "No usable free energy of one solute was found measured in any of these metals, so the checks are on others. On fourteen pairs in Cu, Ni, Al, Pt and Nb, the change between two solutes was 0.28 eV off, against 0.46 for predicting no change, and on ten in Fe it was 0.55 against 0.35, mostly since P and S were 1.1 and 0.7 eV too strong, with nearly every large change in the right direction. The measured values were about 0.6 of ours, so the error grows with the strength. Four pairs in hcp metals were checked, which is too few for a verdict. Ca and Y in Mg (−0.37 and −0.25 eV) were near the −0.32 and −0.27 that we derived from single boundaries' profiles (Mouhib 2024, whose own value from the peak is about −0.16, and Robson 2016). Co and Cr in Zr were too strong by 1.2 and 0.5 eV, against tracer diffusion's −0.07 and 0 (Corvalán Moya 2007), and the cause is unchecked. In an as-grown Ru film, which needn't be at equilibrium, one impurity that segregates in our calculation wasn't enriched at the boundaries (Wang and co-workers). Nothing checks the deepest site or the added volume, and the clean boundaries' energies, which the reports print, failed a check against hot metals, by threefold in W and Mo.", "properties": {"free energy of segregation to the boundaries": {"bar": "unchecked", "least_change_taken_as_resolved": "0.7 eV"}}, "failed": {"a clean boundary's energy": "an error in a change of 0.60 in the logarithm, against a bar of 0.30 and 0.50 for predicting no change"}}, "limits": "Three ordered boundaries stand for a polycrystal's. The sites fill independently, so solutes neither attract nor repel one another, beyond their own images 5 to 10 Å away. Whether the solute would dissolve or precipitate isn't tested. A site is set aside if the boundary rebuilds around it and stays so without the solute. In the small cell one grain can slide about 1 Å towards a solute. Such sites are kept, and their number is rough. A solute with no preference comes out near −0.05 eV, since the sites that are counted can make several monolayers. The boundaries in Ti, hcp Co and Au include twins or other boundaries of low energy, since some that are more general rebuild in the potential. r²SCAN in the DFT code gives hcp Co a fault of −75 mJ/m², against a measured 27 (Korner 1983), and magnetises Pd, which is held nonmagnetic here. The causes are unchecked. A solute with spin starts from one state in each cell, and no lower one is sought. In test cells of non-magnetic metals, of which only Cu's had a grain boundary, other starts lowered none by more than 0.13 eV, except Co in Au (0.7 eV). At the twist boundaries of Ti and hcp Co, the k-mesh lacks some of the cell's symmetry along its long axis, which the DFT code may warn of. The effect wasn't measured.", "values": [{"property": "volume that one dissolved atom adds", "value": 2.342, "unit": "Å³"}, {"property": "free energy of segregation to the boundaries", "value": -0.625, "unit": "eV"}, {"property": "segregation energy at the deepest site that was calculated", "value": -1.073, "unit": "eV"}], "free_energy_of_segregation_eV_by_kelvin": {"400": -0.642, "500": -0.638, "600": -0.633, "700": -0.629, "800": -0.626, "900": -0.624}, "report": "Ir is fcc here, with a = 3.844 Å and a bulk modulus of 377 GPa.\nIn the grain, Ag (in place of one Ir, 12 neighbours at 2.76 Å and the next at 3.83) changes the volume by +2.34 Å³, or +16% of one Ir atom's. The learned potential PET-OMat relaxed that cell, and r²SCAN's forces on it were too small to ask for a further step.\nThe energy to move one Ag from the grain to each site, without vibrations, so that a negative one attracts it. The learned potential PET-OMat picked and first relaxed these sites, and r²SCAN in the DFT code relaxed them further wherever its forces asked for that. A site's number names a place in that clean boundary, and is the same for every solute in this metal. Its count can take in other sites that are nearly alike.\n  Σ5(210) tilt, clean 1.67 J/m² at 0 K:\n    -1.07 eV, counted as 6.1 sites/nm² (in place of one Ir, 0.0 Å from site 3, 12 neighbours at 2.86–2.94 Å and the next at 3.84)\n    -0.59 eV, counted as 6.1 sites/nm² (in place of one Ir, 0.3 Å from site 4, 11 neighbours at 2.70–2.99 Å and the next at 3.52)\n    -0.48 eV, counted as 6.1 sites/nm² (in place of one Ir, 0.3 Å from site 5, 11 neighbours at 2.70–3.03 Å and the next at 3.50)\n  Σ9(221) tilt, clean 1.33 J/m² at 0 K:\n    -0.41 eV, counted as 9.0 sites/nm² (in place of one Ir, 0.1 Å from site 2, with like sites only 2.72 Å apart, 10 neighbours at 2.57–2.83 Å and the next at 3.25)\n    -0.39 eV, counted as 9.0 sites/nm² (in place of one Ir, 0.1 Å from site 3, with like sites only 2.72 Å apart, 12 neighbours at 2.71–3.23 Å and the next at 3.69)\n    -0.30 eV, counted as 9.0 sites/nm² (in place of one Ir, 0.1 Å from site 4, with like sites only 2.72 Å apart, 11 neighbours at 2.70–2.87 Å and the next at 3.73)\n  Σ5(100) twist, clean 1.35 J/m² at 0 K:\n    -0.84 eV, counted as 5.4 sites/nm² (in place of one Ir, 0.0 Å from site 2, 12 neighbours at 2.80–2.90 Å and the next at 3.84)\n    -0.39 eV, counted as 21.7 sites/nm² (in place of one Ir, 0.1 Å from site 1, with like sites only 2.50 Å apart, 10 neighbours at 2.54–2.84 Å and the next at 3.35)\n    Sites set aside, since the metal stayed rebuilt in the potential once the solute was gone: 1.\nTo the three boundaries together, at 850 K and a quarter of a monolayer, the free energy of segregation is -0.62 eV. It would be -0.65 without the vibrations and thermal expansion, which are the learned potential's, on the structures that it relaxed.", "cells": [{"cell": "clean grain", "k_mesh": [6, 6, 6], "energy_eV": -1290461.7079003535, "stress_GPa": [[-0.1337, -0.0, -0.0], [-0.0, -0.1337, 0.0], [-0.0, 0.0, -0.1337]], "total_site_moment_bohr_magnetons": 0.0, "start_made_by": "the ideal lattice", "start_angstrom": {"symbols": ["Ir", "Ir", "Ir", "Ir", "Ir", "Ir", "Ir", "Ir", "Ir", "Ir", "Ir", "Ir", "Ir", "Ir", "Ir", "Ir", "Ir", "Ir", "Ir", "Ir", "Ir", "Ir", "Ir", "Ir", "Ir", "Ir", "Ir", "Ir", "Ir", "Ir", "Ir", "Ir", "Ir", "Ir", "Ir", "Ir", "Ir", "Ir", "Ir", "Ir", "Ir", "Ir", "Ir", "Ir", "Ir", "Ir", "Ir", "Ir", "Ir", "Ir", "Ir", "Ir", "Ir", "Ir", "Ir", "Ir", "Ir", "Ir", "Ir", "Ir", "Ir", "Ir", "Ir", "Ir", "Ir", "Ir", "Ir", "Ir", "Ir", "Ir", "Ir", "Ir", "Ir", "Ir", "Ir", "Ir", "Ir", "Ir", "Ir", "Ir", "Ir", "Ir", "Ir", "Ir", "Ir", "Ir", "Ir", "Ir", "Ir", "Ir", "Ir", "Ir", "Ir", "Ir", "Ir", "Ir", "Ir", "Ir", "Ir", "Ir", "Ir", "Ir", "Ir", "Ir", "Ir", "Ir", "Ir", "Ir"], "cell": [[11.5329, 0.0, 0.0], [0.0, 11.5329, 0.0], [0.0, 0.0, 11.5329]], "positions": [[0.0, 0.0, 0.0], [0.0, 1.92215, 1.92215], [1.92215, 0.0, 1.92215], [1.92215, 1.92215, 0.0], [0.0, 0.0, 3.8443], [0.0, 1.92215, 5.76645], [1.92215, 0.0, 5.76645], [1.92215, 1.92215, 3.8443], [0.0, 0.0, 7.6886], [0.0, 1.92215, 9.61075], [1.92215, 0.0, 9.61075], [1.92215, 1.92215, 7.6886], [0.0, 3.8443, 0.0], [0.0, 5.76645, 1.92215], [1.92215, 3.8443, 1.92215], [1.92215, 5.76645, 0.0], [0.0, 3.8443, 3.8443], [0.0, 5.76645, 5.76645], [1.92215, 3.8443, 5.76645], [1.92215, 5.76645, 3.8443], [0.0, 3.8443, 7.6886], [0.0, 5.76645, 9.61075], [1.92215, 3.8443, 9.61075], [1.92215, 5.76645, 7.6886], [0.0, 7.6886, 0.0], [0.0, 9.61075, 1.92215], [1.92215, 7.6886, 1.92215], [1.92215, 9.61075, 0.0], [0.0, 7.6886, 3.8443], [0.0, 9.61075, 5.76645], [1.92215, 7.6886, 5.76645], [1.92215, 9.61075, 3.8443], [0.0, 7.6886, 7.6886], [0.0, 9.61075, 9.61075], [1.92215, 7.6886, 9.61075], [1.92215, 9.61075, 7.6886], [3.8443, 0.0, 0.0], [3.8443, 1.92215, 1.92215], [5.76645, 0.0, 1.92215], [5.76645, 1.92215, 0.0], [3.8443, 0.0, 3.8443], [3.8443, 1.92215, 5.76645], [5.76645, 0.0, 5.76645], [5.76645, 1.92215, 3.8443], [3.8443, 0.0, 7.6886], [3.8443, 1.92215, 9.61075], [5.76645, 0.0, 9.61075], [5.76645, 1.92215, 7.6886], [3.8443, 3.8443, 0.0], [3.8443, 5.76645, 1.92215], [5.76645, 3.8443, 1.92215], [5.76645, 5.76645, 0.0], [3.8443, 3.8443, 3.8443], [3.8443, 5.76645, 5.76645], [5.76645, 3.8443, 5.76645], [5.76645, 5.76645, 3.8443], [3.8443, 3.8443, 7.6886], [3.8443, 5.76645, 9.61075], [5.76645, 3.8443, 9.61075], [5.76645, 5.76645, 7.6886], [3.8443, 7.6886, 0.0], [3.8443, 9.61075, 1.92215], [5.76645, 7.6886, 1.92215], [5.76645, 9.61075, 0.0], [3.8443, 7.6886, 3.8443], [3.8443, 9.61075, 5.76645], [5.76645, 7.6886, 5.76645], [5.76645, 9.61075, 3.8443], [3.8443, 7.6886, 7.6886], [3.8443, 9.61075, 9.61075], [5.76645, 7.6886, 9.61075], [5.76645, 9.61075, 7.6886], [7.6886, 0.0, 0.0], [7.6886, 1.92215, 1.92215], [9.61075, 0.0, 1.92215], [9.61075, 1.92215, 0.0], [7.6886, 0.0, 3.8443], [7.6886, 1.92215, 5.76645], [9.61075, 0.0, 5.76645], [9.61075, 1.92215, 3.8443], [7.6886, 0.0, 7.6886], [7.6886, 1.92215, 9.61075], [9.61075, 0.0, 9.61075], [9.61075, 1.92215, 7.6886], [7.6886, 3.8443, 0.0], [7.6886, 5.76645, 1.92215], [9.61075, 3.8443, 1.92215], [9.61075, 5.76645, 0.0], [7.6886, 3.8443, 3.8443], [7.6886, 5.76645, 5.76645], [9.61075, 3.8443, 5.76645], [9.61075, 5.76645, 3.8443], [7.6886, 3.8443, 7.6886], [7.6886, 5.76645, 9.61075], [9.61075, 3.8443, 9.61075], [9.61075, 5.76645, 7.6886], [7.6886, 7.6886, 0.0], [7.6886, 9.61075, 1.92215], [9.61075, 7.6886, 1.92215], [9.61075, 9.61075, 0.0], [7.6886, 7.6886, 3.8443], [7.6886, 9.61075, 5.76645], [9.61075, 7.6886, 5.76645], [9.61075, 9.61075, 3.8443], [7.6886, 7.6886, 7.6886], [7.6886, 9.61075, 9.61075], [9.61075, 7.6886, 9.61075], [9.61075, 9.61075, 7.6886]]}, "relaxed_by_dft_angstrom": {"symbols": ["Ir", "Ir", "Ir", "Ir", "Ir", "Ir", "Ir", "Ir", "Ir", "Ir", "Ir", "Ir", "Ir", "Ir", "Ir", "Ir", "Ir", "Ir", "Ir", "Ir", "Ir", "Ir", "Ir", "Ir", "Ir", "Ir", "Ir", "Ir", "Ir", "Ir", "Ir", "Ir", "Ir", "Ir", "Ir", "Ir", "Ir", "Ir", "Ir", "Ir", "Ir", "Ir", "Ir", "Ir", "Ir", "Ir", "Ir", "Ir", "Ir", "Ir", "Ir", "Ir", "Ir", "Ir", "Ir", "Ir", "Ir", "Ir", "Ir", "Ir", "Ir", "Ir", "Ir", "Ir", "Ir", "Ir", "Ir", "Ir", "Ir", "Ir", "Ir", "Ir", "Ir", "Ir", "Ir", "Ir", "Ir", "Ir", "Ir", "Ir", "Ir", "Ir", "Ir", "Ir", "Ir", "Ir", "Ir", "Ir", "Ir", "Ir", "Ir", "Ir", "Ir", "Ir", "Ir", "Ir", "Ir", "Ir", "Ir", "Ir", "Ir", "Ir", "Ir", "Ir", "Ir", "Ir", "Ir", "Ir"], "cell": [[11.5329, 0.0, 0.0], [0.0, 11.5329, 0.0], [0.0, 0.0, 11.5329]], "positions": [[-0.0, -0.0, -0.0], [-0.0, 1.92215, 1.92215], [1.92215, -0.0, 1.92215], [1.92215, 1.92215, -0.0], [-0.0, -0.0, 3.8443], [-0.0, 1.92215, 5.76645], [1.92215, -0.0, 5.76645], [1.92215, 1.92215, 3.8443], [-0.0, -0.0, 7.6886], [-0.0, 1.92215, 9.61075], [1.92215, -0.0, 9.61075], [1.92215, 1.92215, 7.6886], [-0.0, 3.8443, -0.0], [-0.0, 5.76645, 1.92215], [1.92215, 3.8443, 1.92215], [1.92215, 5.76645, -0.0], [-0.0, 3.8443, 3.8443], [-0.0, 5.76645, 5.76645], [1.92215, 3.8443, 5.76645], [1.92215, 5.76645, 3.8443], [-0.0, 3.8443, 7.6886], [-0.0, 5.76645, 9.61075], [1.92215, 3.8443, 9.61075], [1.92215, 5.76645, 7.6886], [-0.0, 7.6886, -0.0], [-0.0, 9.61075, 1.92215], [1.92215, 7.6886, 1.92215], [1.92215, 9.61075, -0.0], [-0.0, 7.6886, 3.8443], [-0.0, 9.61075, 5.76645], [1.92215, 7.6886, 5.76645], [1.92215, 9.61075, 3.8443], [-0.0, 7.6886, 7.6886], [-0.0, 9.61075, 9.61075], [1.92215, 7.6886, 9.61075], [1.92215, 9.61075, 7.6886], [3.8443, -0.0, -0.0], [3.8443, 1.92215, 1.92215], [5.76645, -0.0, 1.92215], [5.76645, 1.92215, -0.0], [3.8443, -0.0, 3.8443], [3.8443, 1.92215, 5.76645], [5.76645, -0.0, 5.76645], [5.76645, 1.92215, 3.8443], [3.8443, -0.0, 7.6886], [3.8443, 1.92215, 9.61075], [5.76645, -0.0, 9.61075], [5.76645, 1.92215, 7.6886], [3.8443, 3.8443, -0.0], [3.8443, 5.76645, 1.92215], [5.76645, 3.8443, 1.92215], [5.76645, 5.76645, -0.0], [3.8443, 3.8443, 3.8443], [3.8443, 5.76645, 5.76645], [5.76645, 3.8443, 5.76645], [5.76645, 5.76645, 3.8443], [3.8443, 3.8443, 7.6886], [3.8443, 5.76645, 9.61075], [5.76645, 3.8443, 9.61075], [5.76645, 5.76645, 7.6886], [3.8443, 7.6886, -0.0], [3.8443, 9.61075, 1.92215], [5.76645, 7.6886, 1.92215], [5.76645, 9.61075, -0.0], [3.8443, 7.6886, 3.8443], [3.8443, 9.61075, 5.76645], [5.76645, 7.6886, 5.76645], [5.76645, 9.61075, 3.8443], [3.8443, 7.6886, 7.6886], [3.8443, 9.61075, 9.61075], [5.76645, 7.6886, 9.61075], [5.76645, 9.61075, 7.6886], [7.6886, -0.0, -0.0], [7.6886, 1.92215, 1.92215], [9.61075, -0.0, 1.92215], [9.61075, 1.92215, -0.0], [7.6886, -0.0, 3.8443], [7.6886, 1.92215, 5.76645], [9.61075, -0.0, 5.76645], [9.61075, 1.92215, 3.8443], [7.6886, -0.0, 7.6886], [7.6886, 1.92215, 9.61075], [9.61075, -0.0, 9.61075], [9.61075, 1.92215, 7.6886], [7.6886, 3.8443, -0.0], [7.6886, 5.76645, 1.92215], [9.61075, 3.8443, 1.92215], [9.61075, 5.76645, -0.0], [7.6886, 3.8443, 3.8443], [7.6886, 5.76645, 5.76645], [9.61075, 3.8443, 5.76645], [9.61075, 5.76645, 3.8443], [7.6886, 3.8443, 7.6886], [7.6886, 5.76645, 9.61075], [9.61075, 3.8443, 9.61075], [9.61075, 5.76645, 7.6886], [7.6886, 7.6886, -0.0], [7.6886, 9.61075, 1.92215], [9.61075, 7.6886, 1.92215], [9.61075, 9.61075, -0.0], [7.6886, 7.6886, 3.8443], [7.6886, 9.61075, 5.76645], [9.61075, 7.6886, 5.76645], [9.61075, 9.61075, 3.8443], [7.6886, 7.6886, 7.6886], [7.6886, 9.61075, 9.61075], [9.61075, 7.6886, 9.61075], [9.61075, 9.61075, 7.6886]]}}, {"cell": "grain with one Ag", "site": "in place of one Ir, 12 neighbours at 2.76 Å and the next at 3.83", "energy_from_the_grain_eV": 0.0, "k_mesh": [6, 6, 6], "energy_eV": -1286115.373556544, "stress_GPa": [[-0.7098, -0.0, -0.0], [-0.0, -0.7098, -0.0], [-0.0, -0.0, -0.7098]], "total_site_moment_bohr_magnetons": 0.0, "start_made_by": "relaxation in the learned potential PET-OMat", "start_angstrom": {"symbols": ["Ag", "Ir", "Ir", "Ir", "Ir", "Ir", "Ir", "Ir", "Ir", "Ir", "Ir", "Ir", "Ir", "Ir", "Ir", "Ir", "Ir", "Ir", "Ir", "Ir", "Ir", "Ir", "Ir", "Ir", "Ir", "Ir", "Ir", "Ir", "Ir", "Ir", "Ir", "Ir", "Ir", "Ir", "Ir", "Ir", "Ir", "Ir", "Ir", "Ir", "Ir", "Ir", "Ir", "Ir", "Ir", "Ir", "Ir", "Ir", "Ir", "Ir", "Ir", "Ir", "Ir", "Ir", "Ir", "Ir", "Ir", "Ir", "Ir", "Ir", "Ir", "Ir", "Ir", "Ir", "Ir", "Ir", "Ir", "Ir", "Ir", "Ir", "Ir", "Ir", "Ir", "Ir", "Ir", "Ir", "Ir", "Ir", "Ir", "Ir", "Ir", "Ir", "Ir", "Ir", "Ir", "Ir", "Ir", "Ir", "Ir", "Ir", "Ir", "Ir", "Ir", "Ir", "Ir", "Ir", "Ir", "Ir", "Ir", "Ir", "Ir", "Ir", "Ir", "Ir", "Ir", "Ir", "Ir", "Ir"], "cell": [[11.5329, 0.0, 0.0], [0.0, 11.5329, 0.0], [0.0, 0.0, 11.5329]], "positions": [[0.001142, 0.002503, 0.005775], [0.001142, 1.953605, 1.956877], [1.952243, 0.002503, 1.956877], [1.952243, 1.953605, 0.005775], [0.001142, 0.002503, 3.832698], [0.001142, 1.925252, 5.772225], [1.92389, 0.002503, 5.772225], [1.923941, 1.925303, 3.852874], [0.001142, 0.002503, 7.711752], [0.001142, 1.953605, 9.587573], [1.952243, 0.002503, 9.587573], [1.923941, 1.925303, 7.691576], [0.001142, 3.829426, 0.005775], [0.001142, 5.768953, 1.928524], [1.923941, 3.849602, 1.928575], [1.92389, 5.768953, 0.005775], [0.001142, 3.848614, 3.851886], [0.001142, 5.768953, 5.772225], [1.925164, 3.848489, 5.772225], [1.925164, 5.768953, 3.851761], [0.001142, 3.848614, 7.692564], [0.001142, 5.768953, 9.615927], [1.923941, 3.849602, 9.615876], [1.925164, 5.768953, 7.692689], [0.001142, 7.70848, 0.005775], [0.001142, 9.584302, 1.956877], [1.923941, 7.688304, 1.928575], [1.952243, 9.584302, 0.005775], [0.001142, 7.689292, 3.851886], [0.001142, 9.612655, 5.772225], [1.925164, 7.689417, 5.772225], [1.923941, 9.612604, 3.852874], [0.001142, 7.689292, 7.692564], [0.001142, 9.584302, 9.587573], [1.923941, 7.688304, 9.615876], [1.923941, 9.612604, 7.691576], [3.828064, 0.002503, 0.005775], [3.84824, 1.925303, 1.928575], [5.767592, 0.002503, 1.928524], [5.767592, 1.925252, 0.005775], [3.847253, 0.002503, 3.851886], [3.847127, 1.926526, 5.772225], [5.767592, 0.002503, 5.772225], [5.767592, 1.926526, 3.851761], [3.847253, 0.002503, 7.692564], [3.84824, 1.925303, 9.615876], [5.767592, 0.002503, 9.615927], [5.767592, 1.926526, 7.692689], [3.847253, 3.848614, 0.005775], [3.847127, 5.768953, 1.929798], [5.767592, 3.848489, 1.929798], [5.767592, 5.768953, 0.005775], [3.845694, 3.847056, 3.850327], [3.846507, 5.768953, 5.772225], [5.767592, 3.847868, 5.772225], [5.767592, 5.768953, 3.85114], [3.845694, 3.847056, 7.694123], [3.847127, 5.768953, 9.614652], [5.767592, 3.848489, 9.614652], [5.767592, 5.768953, 7.69331], [3.847253, 7.689292, 0.005775], [3.84824, 9.612604, 1.928575], [5.767592, 7.689417, 1.929798], [5.767592, 9.612655, 0.005775], [3.845694, 7.690851, 3.850327], [3.847127, 9.61138, 5.772225], [5.767592, 7.690038, 5.772225], [5.767592, 9.61138, 3.851761], [3.845694, 7.690851, 7.694123], [3.84824, 9.612604, 9.615876], [5.767592, 7.689417, 9.614652], [5.767592, 9.61138, 7.692689], [7.707119, 0.002503, 0.005775], [7.686943, 1.925303, 1.928575], [9.58294, 0.002503, 1.956877], [9.58294, 1.953605, 0.005775], [7.687931, 0.002503, 3.851886], [7.688056, 1.926526, 5.772225], [9.611293, 0.002503, 5.772225], [9.611242, 1.925303, 3.852874], [7.687931, 0.002503, 7.692564], [7.686943, 1.925303, 9.615876], [9.58294, 0.002503, 9.587573], [9.611242, 1.925303, 7.691576], [7.687931, 3.848614, 0.005775], [7.688056, 5.768953, 1.929798], [9.611242, 3.849602, 1.928575], [9.611293, 5.768953, 0.005775], [7.689489, 3.847056, 3.850327], [7.688677, 5.768953, 5.772225], [9.610019, 3.848489, 5.772225], [9.610019, 5.768953, 3.851761], [7.689489, 3.847056, 7.694123], [7.688056, 5.768953, 9.614652], [9.611242, 3.849602, 9.615876], [9.610019, 5.768953, 7.692689], [7.687931, 7.689292, 0.005775], [7.686943, 9.612604, 1.928575], [9.611242, 7.688304, 1.928575], [9.58294, 9.584302, 0.005775], [7.689489, 7.690851, 3.850327], [7.688056, 9.61138, 5.772225], [9.610019, 7.689417, 5.772225], [9.611242, 9.612604, 3.852874], [7.689489, 7.690851, 7.694123], [7.686943, 9.612604, 9.615876], [9.611242, 7.688304, 9.615876], [9.611242, 9.612604, 7.691576]]}, "relaxed_by_dft_angstrom": {"symbols": ["Ag", "Ir", "Ir", "Ir", "Ir", "Ir", "Ir", "Ir", "Ir", "Ir", "Ir", "Ir", "Ir", "Ir", "Ir", "Ir", "Ir", "Ir", "Ir", "Ir", "Ir", "Ir", "Ir", "Ir", "Ir", "Ir", "Ir", "Ir", "Ir", "Ir", "Ir", "Ir", "Ir", "Ir", "Ir", "Ir", "Ir", "Ir", "Ir", "Ir", "Ir", "Ir", "Ir", "Ir", "Ir", "Ir", "Ir", "Ir", "Ir", "Ir", "Ir", "Ir", "Ir", "Ir", "Ir", "Ir", "Ir", "Ir", "Ir", "Ir", "Ir", "Ir", "Ir", "Ir", "Ir", "Ir", "Ir", "Ir", "Ir", "Ir", "Ir", "Ir", "Ir", "Ir", "Ir", "Ir", "Ir", "Ir", "Ir", "Ir", "Ir", "Ir", "Ir", "Ir", "Ir", "Ir", "Ir", "Ir", "Ir", "Ir", "Ir", "Ir", "Ir", "Ir", "Ir", "Ir", "Ir", "Ir", "Ir", "Ir", "Ir", "Ir", "Ir", "Ir", "Ir", "Ir", "Ir", "Ir"], "cell": [[11.5329, 0.0, 0.0], [0.0, 11.5329, 0.0], [0.0, 0.0, 11.5329]], "positions": [[0.001142, 0.002503, 0.005775], [0.001142, 1.953605, 1.956877], [1.952243, 0.002503, 1.956877], [1.952243, 1.953605, 0.005775], [0.001142, 0.002503, 3.832698], [0.001142, 1.925252, 5.772225], [1.92389, 0.002503, 5.772225], [1.923941, 1.925303, 3.852874], [0.001142, 0.002503, 7.711752], [0.001142, 1.953605, 9.587573], [1.952243, 0.002503, 9.587573], [1.923941, 1.925303, 7.691576], [0.001142, 3.829426, 0.005775], [0.001142, 5.768953, 1.928524], [1.923941, 3.849602, 1.928575], [1.92389, 5.768953, 0.005775], [0.001142, 3.848614, 3.851886], [0.001142, 5.768953, 5.772225], [1.925165, 3.848489, 5.772225], [1.925165, 5.768953, 3.851761], [0.001142, 3.848614, 7.692564], [0.001142, 5.768953, 9.615927], [1.923941, 3.849602, 9.615876], [1.925165, 5.768953, 7.692689], [0.001142, 7.70848, 0.005775], [0.001142, 9.584302, 1.956877], [1.923941, 7.688304, 1.928575], [1.952243, 9.584302, 0.005775], [0.001142, 7.689292, 3.851886], [0.001142, 9.612655, 5.772225], [1.925165, 7.689417, 5.772225], [1.923941, 9.612604, 3.852874], [0.001142, 7.689292, 7.692564], [0.001142, 9.584302, 9.587573], [1.923941, 7.688304, 9.615876], [1.923941, 9.612604, 7.691576], [3.828065, 0.002503, 0.005775], [3.848241, 1.925303, 1.928575], [5.767592, 0.002503, 1.928524], [5.767592, 1.925252, 0.005775], [3.847253, 0.002503, 3.851886], [3.847128, 1.926526, 5.772225], [5.767592, 0.002503, 5.772225], [5.767592, 1.926526, 3.851761], [3.847253, 0.002503, 7.692564], [3.848241, 1.925303, 9.615876], [5.767592, 0.002503, 9.615927], [5.767592, 1.926526, 7.692689], [3.847253, 3.848614, 0.005775], [3.847128, 5.768953, 1.929798], [5.767592, 3.848489, 1.929798], [5.767592, 5.768953, 0.005775], [3.845694, 3.847055, 3.850327], [3.846507, 5.768953, 5.772225], [5.767592, 3.847868, 5.772225], [5.767592, 5.768953, 3.85114], [3.845694, 3.847055, 7.694123], [3.847128, 5.768953, 9.614652], [5.767592, 3.848489, 9.614652], [5.767592, 5.768953, 7.69331], [3.847253, 7.689292, 0.005775], [3.848241, 9.612604, 1.928575], [5.767592, 7.689417, 1.929798], [5.767592, 9.612655, 0.005775], [3.845694, 7.690851, 3.850327], [3.847128, 9.61138, 5.772225], [5.767592, 7.690038, 5.772225], [5.767592, 9.61138, 3.851761], [3.845694, 7.690851, 7.694123], [3.848241, 9.612604, 9.615876], [5.767592, 7.689417, 9.614652], [5.767592, 9.61138, 7.692689], [7.707119, 0.002503, 0.005775], [7.686943, 1.925303, 1.928575], [9.58294, 0.002503, 1.956877], [9.58294, 1.953605, 0.005775], [7.687931, 0.002503, 3.851886], [7.688056, 1.926526, 5.772225], [9.611293, 0.002503, 5.772225], [9.611242, 1.925303, 3.852874], [7.687931, 0.002503, 7.692564], [7.686943, 1.925303, 9.615876], [9.58294, 0.002503, 9.587573], [9.611242, 1.925303, 7.691576], [7.687931, 3.848614, 0.005775], [7.688056, 5.768953, 1.929798], [9.611242, 3.849602, 1.928575], [9.611293, 5.768953, 0.005775], [7.689489, 3.847055, 3.850327], [7.688677, 5.768953, 5.772225], [9.610019, 3.848489, 5.772225], [9.610019, 5.768953, 3.851761], [7.689489, 3.847055, 7.694123], [7.688056, 5.768953, 9.614652], [9.611242, 3.849602, 9.615876], [9.610019, 5.768953, 7.692689], [7.687931, 7.689292, 0.005775], [7.686943, 9.612604, 1.928575], [9.611242, 7.688304, 1.928575], [9.58294, 9.584302, 0.005775], [7.689489, 7.690851, 3.850327], [7.688056, 9.61138, 5.772225], [9.610019, 7.689417, 5.772225], [9.611242, 9.612604, 3.852874], [7.689489, 7.690851, 7.694123], [7.686943, 9.612604, 9.615876], [9.611242, 7.688304, 9.615876], [9.611242, 9.612604, 7.691576]]}}, {"cell": "clean Σ5(210) tilt boundary", "k_mesh": [4, 4, 2], "energy_eV": -1051473.5005912539, "stress_GPa": [[4.3526, 0.0093, -0.1325], [0.0093, 4.9771, -0.5506], [-0.1325, -0.5506, -0.8542]], "total_site_moment_bohr_magnetons": 0.0, "start_made_by": "relaxation in the learned potential PET-OMat", "start_angstrom": {"symbols": ["Ir", "Ir", "Ir", "Ir", "Ir", "Ir", "Ir", "Ir", "Ir", "Ir", "Ir", "Ir", "Ir", "Ir", "Ir", "Ir", "Ir", "Ir", "Ir", "Ir", "Ir", "Ir", "Ir", "Ir", "Ir", "Ir", "Ir", "Ir", "Ir", "Ir", "Ir", "Ir", "Ir", "Ir", "Ir", "Ir", "Ir", "Ir", "Ir", "Ir", "Ir", "Ir", "Ir", "Ir", "Ir", "Ir", "Ir", "Ir", "Ir", "Ir", "Ir", "Ir", "Ir", "Ir", "Ir", "Ir", "Ir", "Ir", "Ir", "Ir", "Ir", "Ir", "Ir", "Ir", "Ir", "Ir", "Ir", "Ir", "Ir", "Ir", "Ir", "Ir", "Ir", "Ir", "Ir", "Ir", "Ir", "Ir", "Ir", "Ir", "Ir", "Ir", "Ir", "Ir", "Ir", "Ir", "Ir", "Ir"], "cell": [[7.6886, 0.0, 0.0], [0.0, 8.596116, 0.0], [1.890114, -0.787977, 19.69206]], "positions": [[5.745089, 3.503248, 15.555771], [5.747424, 0.955729, 16.19717], [3.823644, 2.66085, 17.117439], [3.823365, 0.11737, 18.029207], [5.74536, 1.806899, 18.804414], [9.588914, -0.77176, 19.70333], [1.931605, 1.735617, 0.910186], [3.853599, 3.425146, 1.685393], [3.85332, 0.881667, 2.597161], [1.929541, 2.586787, 3.51743], [1.931875, 0.039269, 4.158829], [3.830864, 1.742707, 14.346239], [5.760221, 3.463011, 13.145209], [1.914911, 0.926556, 12.472252], [3.837182, 2.613787, 11.614304], [3.838353, 0.076797, 10.681749], [1.916332, 1.771258, 9.8573], [3.838612, 3.46572, 9.032851], [3.839782, 0.92873, 8.100296], [5.762053, 2.61596, 7.242348], [1.916743, 0.079505, 6.569391], [3.8461, 1.79981, 5.368361], [7.667239, 7.801306, 15.555771], [7.669574, 5.253787, 16.19717], [5.745794, 6.958908, 17.117439], [5.745515, 4.415428, 18.029207], [7.66751, 6.104957, 18.804414], [3.822464, 3.526299, 19.70333], [3.853755, 6.033675, 0.910186], [5.775749, 7.723204, 1.685393], [5.77547, 5.179725, 2.597161], [3.851691, 6.884845, 3.51743], [3.854025, 4.337327, 4.158829], [5.753014, 6.040765, 14.346239], [7.682371, 7.761069, 13.145209], [3.837061, 5.224614, 12.472252], [5.759332, 6.911845, 11.614304], [5.760503, 4.374855, 10.681749], [3.838482, 6.069316, 9.8573], [5.760762, 7.763778, 9.032851], [5.761932, 5.226788, 8.100296], [7.684203, 6.914018, 7.242348], [3.838893, 4.377563, 6.569391], [5.76825, 6.097868, 5.368361], [1.900789, 3.503248, 15.555771], [1.903124, 0.955729, 16.19717], [7.667944, 2.66085, 17.117439], [7.667665, 0.11737, 18.029207], [1.90106, 1.806899, 18.804414], [5.744614, -0.77176, 19.70333], [5.775905, 1.735617, 0.910186], [7.697899, 3.425146, 1.685393], [7.69762, 0.881667, 2.597161], [5.773841, 2.586787, 3.51743], [5.776175, 0.039269, 4.158829], [7.675164, 1.742707, 14.346239], [1.915921, 3.463011, 13.145209], [5.759211, 0.926556, 12.472252], [7.681482, 2.613787, 11.614304], [7.682653, 0.076797, 10.681749], [5.760632, 1.771258, 9.8573], [7.682912, 3.46572, 9.032851], [7.684082, 0.92873, 8.100296], [1.917753, 2.61596, 7.242348], [5.761043, 0.079505, 6.569391], [7.6904, 1.79981, 5.368361], [3.822939, 7.801306, 15.555771], [3.825274, 5.253787, 16.19717], [1.901494, 6.958908, 17.117439], [1.901215, 4.415428, 18.029207], [3.82321, 6.104957, 18.804414], [7.666764, 3.526299, 19.70333], [7.698055, 6.033675, 0.910186], [1.931449, 7.723204, 1.685393], [1.93117, 5.179725, 2.597161], [7.695991, 6.884845, 3.51743], [7.698325, 4.337327, 4.158829], [1.908714, 6.040765, 14.346239], [3.838071, 7.761069, 13.145209], [7.681361, 5.224614, 12.472252], [1.915032, 6.911845, 11.614304], [1.916203, 4.374855, 10.681749], [7.682782, 6.069316, 9.8573], [1.916462, 7.763778, 9.032851], [1.917632, 5.226788, 8.100296], [3.839903, 6.914018, 7.242348], [7.683193, 4.377563, 6.569391], [1.92395, 6.097868, 5.368361]]}, "relaxed_by_dft_angstrom": {"symbols": ["Ir", "Ir", "Ir", "Ir", "Ir", "Ir", "Ir", "Ir", "Ir", "Ir", "Ir", "Ir", "Ir", "Ir", "Ir", "Ir", "Ir", "Ir", "Ir", "Ir", "Ir", "Ir", "Ir", "Ir", "Ir", "Ir", "Ir", "Ir", "Ir", "Ir", "Ir", "Ir", "Ir", "Ir", "Ir", "Ir", "Ir", "Ir", "Ir", "Ir", "Ir", "Ir", "Ir", "Ir", "Ir", "Ir", "Ir", "Ir", "Ir", "Ir", "Ir", "Ir", "Ir", "Ir", "Ir", "Ir", "Ir", "Ir", "Ir", "Ir", "Ir", "Ir", "Ir", "Ir", "Ir", "Ir", "Ir", "Ir", "Ir", "Ir", "Ir", "Ir", "Ir", "Ir", "Ir", "Ir", "Ir", "Ir", "Ir", "Ir", "Ir", "Ir", "Ir", "Ir", "Ir", "Ir", "Ir", "Ir"], "cell": [[7.6886, 0.0, 0.0], [0.0, 8.596116, 0.0], [1.890114, -0.787977, 19.69206]], "positions": [[5.74507, 3.507151, 15.552543], [5.747005, 0.956034, 16.211395], [3.823816, 2.675228, 17.130633], [3.823173, 0.119091, 18.03017], [5.745044, 1.812595, 18.803664], [9.588914, -0.771759, 19.70333], [1.93192, 1.729922, 0.910936], [3.853791, 3.423425, 1.68443], [3.853148, 0.867288, 2.583967], [1.929959, 2.586482, 3.503205], [1.931894, 0.035366, 4.162057], [3.831095, 1.735178, 14.336162], [5.760134, 3.450643, 13.148311], [1.9144, 0.919624, 12.457436], [3.837119, 2.622709, 11.604818], [3.838188, 0.066675, 10.683471], [1.916332, 1.771258, 9.8573], [3.838776, 3.475842, 9.031129], [3.839846, 0.919807, 8.109782], [5.762564, 2.622892, 7.257164], [1.91683, 0.091873, 6.566289], [3.84587, 1.807338, 5.378438], [7.66722, 7.805209, 15.552543], [7.669155, 5.254092, 16.211395], [5.745966, 6.973286, 17.130633], [5.745323, 4.417149, 18.03017], [7.667194, 6.110653, 18.803664], [3.822464, 3.526299, 19.70333], [3.85407, 6.02798, 0.910936], [5.775941, 7.721483, 1.68443], [5.775298, 5.165346, 2.583967], [3.852109, 6.88454, 3.503205], [3.854044, 4.333424, 4.162057], [5.753245, 6.033236, 14.336162], [7.682284, 7.748701, 13.148311], [3.83655, 5.217682, 12.457436], [5.759269, 6.920767, 11.604818], [5.760338, 4.364733, 10.683471], [3.838482, 6.069316, 9.8573], [5.760926, 7.7739, 9.031129], [5.761996, 5.217865, 8.109782], [7.684714, 6.92095, 7.257164], [3.83898, 4.389931, 6.566289], [5.76802, 6.105396, 5.378438], [1.90077, 3.507151, 15.552543], [1.902705, 0.956034, 16.211395], [7.668116, 2.675228, 17.130633], [7.667473, 0.119091, 18.03017], [1.900744, 1.812595, 18.803664], [5.744614, -0.771759, 19.70333], [5.77622, 1.729922, 0.910936], [7.698091, 3.423425, 1.68443], [7.697448, 0.867288, 2.583967], [5.774259, 2.586482, 3.503205], [5.776194, 0.035366, 4.162057], [7.675395, 1.735178, 14.336162], [1.915834, 3.450643, 13.148311], [5.7587, 0.919624, 12.457436], [7.681419, 2.622709, 11.604818], [7.682488, 0.066675, 10.683471], [5.760632, 1.771258, 9.8573], [7.683076, 3.475842, 9.031129], [7.684146, 0.919807, 8.109782], [1.918264, 2.622892, 7.257164], [5.76113, 0.091873, 6.566289], [7.69017, 1.807338, 5.378438], [3.82292, 7.805209, 15.552543], [3.824855, 5.254092, 16.211395], [1.901666, 6.973286, 17.130633], [1.901023, 4.417149, 18.03017], [3.822894, 6.110653, 18.803664], [7.666764, 3.526299, 19.70333], [7.69837, 6.02798, 0.910936], [1.931641, 7.721483, 1.68443], [1.930998, 5.165346, 2.583967], [7.696409, 6.88454, 3.503205], [7.698344, 4.333424, 4.162057], [1.908945, 6.033236, 14.336162], [3.837984, 7.748701, 13.148311], [7.68085, 5.217682, 12.457436], [1.914969, 6.920767, 11.604818], [1.916038, 4.364733, 10.683471], [7.682782, 6.069316, 9.8573], [1.916626, 7.7739, 9.031129], [1.917696, 5.217865, 8.109782], [3.840414, 6.92095, 7.257164], [7.68328, 4.389931, 6.566289], [1.92372, 6.105396, 5.378438]]}}, {"cell": "Σ5(210) tilt boundary with one Ag", "site": "in place of one Ir, 0.0 Å from site 3, 12 neighbours at 2.86–2.94 Å and the next at 3.84", "energy_from_the_grain_eV": -1.073, "k_mesh": [4, 4, 2], "energy_eV": -1047128.2332634204, "stress_GPa": [[3.4767, 0.0075, -0.1461], [0.0075, 4.1095, -0.3964], [-0.1461, -0.3964, -1.9678]], "total_site_moment_bohr_magnetons": 0.0, "start_made_by": "relaxation in the learned potential PET-OMat", "start_angstrom": {"symbols": ["Ir", "Ir", "Ir", "Ir", "Ir", "Ir", "Ir", "Ir", "Ir", "Ir", "Ir", "Ir", "Ir", "Ir", "Ir", "Ir", "Ir", "Ir", "Ir", "Ir", "Ir", "Ir", "Ir", "Ir", "Ir", "Ir", "Ir", "Ir", "Ir", "Ir", "Ir", "Ir", "Ir", "Ir", "Ir", "Ir", "Ir", "Ir", "Ir", "Ir", "Ir", "Ir", "Ir", "Ir", "Ir", "Ir", "Ir", "Ir", "Ir", "Ir", "Ir", "Ir", "Ir", "Ir", "Ir", "Ir", "Ir", "Ir", "Ir", "Ir", "Ir", "Ir", "Ir", "Ir", "Ir", "Ir", "Ir", "Ir", "Ir", "Ir", "Ir", "Ir", "Ir", "Ir", "Ir", "Ir", "Ir", "Ir", "Ir", "Ir", "Ir", "Ir", "Ir", "Ir", "Ir", "Ir", "Ir", "Ag"], "cell": [[7.6886, 0.0, 0.0], [0.0, 8.596116, 0.0], [1.890114, -0.787977, 19.69206]], "positions": [[5.745505, 3.519302, 15.555063], [5.749624, 0.9664, 16.215149], [3.825257, 2.686121, 17.134897], [3.825013, 0.13172, 18.031789], [5.747945, 1.822973, 18.803063], [9.589545, -0.758438, 19.706179], [1.933694, 1.74198, 0.911741], [3.854049, 3.439351, 1.679852], [3.858963, 0.890185, 2.591153], [1.931464, 2.627037, 3.503468], [1.933465, 0.084201, 4.163484], [3.830548, 1.736329, 14.339866], [5.757891, 3.435535, 13.156453], [1.912625, 0.905871, 12.471161], [3.836048, 2.606428, 11.618998], [3.837053, 0.053878, 10.692691], [1.9143, 1.757396, 9.868803], [3.83653, 3.464511, 9.05069], [3.840692, 0.914999, 8.115305], [5.760625, 2.608112, 7.285795], [1.914857, 0.105674, 6.57233], [3.847811, 1.810925, 5.377617], [7.669144, 7.816478, 15.555896], [7.671067, 5.264106, 16.215309], [5.746532, 6.984758, 17.133458], [5.747771, 4.429816, 18.026216], [7.668615, 6.122833, 18.799585], [3.824065, 3.532089, 19.690143], [3.850271, 6.04058, 0.899605], [5.778136, 7.742074, 1.671658], [5.776778, 5.176032, 2.569367], [3.881828, 6.913859, 3.437824], [3.883773, 4.347926, 4.166246], [5.752146, 6.036167, 14.342628], [7.68253, 7.736858, 13.155092], [3.83529, 5.205179, 12.480757], [5.757393, 6.905133, 11.62587], [5.758669, 4.351964, 10.698329], [3.832675, 6.053819, 9.882818], [5.758945, 7.76721, 9.058315], [5.76031, 5.206517, 8.130938], [7.660562, 6.925511, 7.33381], [3.866333, 4.36825, 6.569865], [5.76659, 6.113282, 5.37942], [1.903594, 3.521181, 15.55455], [1.903562, 0.967005, 16.21501], [7.670089, 2.686184, 17.130837], [7.669308, 0.13173, 18.02741], [1.901351, 1.822962, 18.802957], [5.747089, -0.758501, 19.70635], [5.778029, 1.7465, 0.89889], [7.701673, 3.439508, 1.679348], [7.695529, 0.890258, 2.591327], [5.775767, 2.595377, 3.489819], [5.777725, 0.050833, 4.167097], [7.674601, 1.735624, 14.338531], [1.913396, 3.431265, 13.155307], [5.756843, 0.906466, 12.477246], [7.678926, 2.606072, 11.618964], [7.679595, 0.053671, 10.691927], [5.758708, 1.759333, 9.882267], [7.682158, 3.4648, 9.049738], [7.679701, 0.915136, 8.114656], [1.916531, 2.636571, 7.275114], [5.758647, 0.073419, 6.572908], [7.687732, 1.809248, 5.377441], [3.824285, 7.818806, 15.557306], [3.826327, 5.265528, 16.215805], [1.904431, 6.984818, 17.134159], [1.90216, 4.430234, 18.02744], [3.824855, 6.1255, 18.807371], [7.668086, 3.538842, 19.700265], [7.705302, 6.040551, 0.899371], [1.933222, 7.72936, 1.707181], [1.932357, 5.15281, 2.566132], [7.669859, 6.914212, 3.437174], [7.668866, 4.346766, 4.166815], [1.908681, 6.036382, 14.341408], [3.833023, 7.736762, 13.155929], [7.678597, 5.205112, 12.480774], [1.913402, 6.909826, 11.615099], [1.914002, 4.346565, 10.709026], [7.684629, 6.054093, 9.882689], [1.914689, 7.755457, 9.025475], [1.915758, 5.180733, 8.139904], [3.859352, 6.925964, 7.33428], [7.652722, 4.369085, 6.569831], [1.922767, 6.102948, 5.375945]]}, "relaxed_by_dft_angstrom": {"symbols": ["Ir", "Ir", "Ir", "Ir", "Ir", "Ir", "Ir", "Ir", "Ir", "Ir", "Ir", "Ir", "Ir", "Ir", "Ir", "Ir", "Ir", "Ir", "Ir", "Ir", "Ir", "Ir", "Ir", "Ir", "Ir", "Ir", "Ir", "Ir", "Ir", "Ir", "Ir", "Ir", "Ir", "Ir", "Ir", "Ir", "Ir", "Ir", "Ir", "Ir", "Ir", "Ir", "Ir", "Ir", "Ir", "Ir", "Ir", "Ir", "Ir", "Ir", "Ir", "Ir", "Ir", "Ir", "Ir", "Ir", "Ir", "Ir", "Ir", "Ir", "Ir", "Ir", "Ir", "Ir", "Ir", "Ir", "Ir", "Ir", "Ir", "Ir", "Ir", "Ir", "Ir", "Ir", "Ir", "Ir", "Ir", "Ir", "Ir", "Ir", "Ir", "Ir", "Ir", "Ir", "Ir", "Ir", "Ir", "Ag"], "cell": [[7.6886, 0.0, 0.0], [0.0, 8.596116, 0.0], [1.890114, -0.787977, 19.69206]], "positions": [[5.74473, 3.519332, 15.557021], [5.748115, 0.967025, 16.214536], [3.822861, 2.690165, 17.137092], [3.823433, 0.136454, 18.030671], [5.746123, 1.826155, 18.804151], [9.588134, -0.755947, 19.707025], [1.931739, 1.746416, 0.909828], [3.850292, 3.444579, 1.681303], [3.858211, 0.893514, 2.588402], [1.929772, 2.629829, 3.499338], [1.931765, 0.099291, 4.164106], [3.829464, 1.729585, 14.330842], [5.759118, 3.434329, 13.159501], [1.913555, 0.906602, 12.473144], [3.837745, 2.604322, 11.621533], [3.838749, 0.050413, 10.692516], [1.916047, 1.75323, 9.870834], [3.836254, 3.460437, 9.05035], [3.843089, 0.911417, 8.117985], [5.762318, 2.60965, 7.283545], [1.916874, 0.101987, 6.570563], [3.845639, 1.796675, 5.371412], [7.668596, 7.815467, 15.557096], [7.668017, 5.265205, 16.213554], [5.743678, 6.98848, 17.136555], [5.746888, 4.43285, 18.026195], [7.666811, 6.123997, 18.801982], [3.822753, 3.537025, 19.690758], [3.847878, 6.04476, 0.900749], [5.776045, 7.748064, 1.675113], [5.774844, 5.181906, 2.567189], [3.888107, 6.915955, 3.43551], [3.88996, 4.34392, 4.171933], [5.753563, 6.033503, 14.337172], [7.683178, 7.736839, 13.155692], [3.837976, 5.203288, 12.478969], [5.759214, 6.903134, 11.623072], [5.760058, 4.349574, 10.699038], [3.832455, 6.051187, 9.881219], [5.760243, 7.761744, 9.05511], [5.762079, 5.201528, 8.14097], [7.655524, 6.920593, 7.334526], [3.87441, 4.358955, 6.569349], [5.768879, 6.120009, 5.378094], [1.900986, 3.521629, 15.557007], [1.90165, 0.967658, 16.215248], [7.668896, 2.689582, 17.133598], [7.667316, 0.135872, 18.026935], [1.899861, 1.826073, 18.804803], [5.745512, -0.755884, 19.707382], [5.776362, 1.753286, 0.896647], [7.701445, 3.444351, 1.681299], [7.692081, 0.893191, 2.589203], [5.774332, 2.600538, 3.488002], [5.775344, 0.060142, 4.166089], [7.678238, 1.73004, 14.334796], [1.916085, 3.432002, 13.156757], [5.758857, 0.905884, 12.476786], [7.680172, 2.604636, 11.621982], [7.681323, 0.050511, 10.691138], [5.760427, 1.75796, 9.88119], [7.684833, 3.460798, 9.050457], [7.680756, 0.911681, 8.118203], [1.918022, 2.630816, 7.271477], [5.761368, 0.075823, 6.57386], [7.692124, 1.796945, 5.370347], [3.822291, 7.819139, 15.557629], [3.825687, 5.266803, 16.215485], [1.904248, 6.987159, 17.136662], [1.899659, 4.433957, 18.028708], [3.823488, 6.127959, 18.81185], [7.666759, 3.544886, 19.702362], [7.704516, 6.044896, 0.90053], [1.931511, 7.732483, 1.710846], [1.930873, 5.158441, 2.580319], [7.660599, 6.915692, 3.435875], [7.659819, 4.343518, 4.171617], [1.909427, 6.032876, 14.341689], [3.836149, 7.734884, 13.156297], [7.678688, 5.203212, 12.480399], [1.914435, 6.907299, 11.615189], [1.915636, 4.343671, 10.708996], [7.688283, 6.051283, 9.881548], [1.916652, 7.750283, 9.025783], [1.917494, 5.177599, 8.128841], [3.869312, 6.920484, 7.334447], [7.64968, 4.359112, 6.569061], [1.924477, 6.103314, 5.36289]]}}, {"cell": "Σ5(210) tilt boundary with one Ag", "site": "in place of one Ir, 0.3 Å from site 4, 11 neighbours at 2.70–2.99 Å and the next at 3.52", "energy_from_the_grain_eV": -0.591, "k_mesh": [4, 4, 2], "energy_eV": -1047127.7609204779, "stress_GPa": [[3.4496, 0.0183, -0.1247], [0.0183, 3.5205, 0.1565], [-0.1247, 0.1565, -1.0748]], "total_site_moment_bohr_magnetons": 0.0, "start_made_by": "relaxation in the learned potential PET-OMat", "start_angstrom": {"symbols": ["Ir", "Ir", "Ir", "Ir", "Ir", "Ir", "Ir", "Ir", "Ir", "Ir", "Ir", "Ir", "Ir", "Ir", "Ir", "Ir", "Ir", "Ir", "Ir", "Ir", "Ir", "Ir", "Ir", "Ir", "Ir", "Ir", "Ir", "Ir", "Ir", "Ir", "Ir", "Ir", "Ir", "Ir", "Ir", "Ir", "Ir", "Ir", "Ir", "Ir", "Ir", "Ir", "Ir", "Ir", "Ir", "Ag", "Ir", "Ir", "Ir", "Ir", "Ir", "Ir", "Ir", "Ir", "Ir", "Ir", "Ir", "Ir", "Ir", "Ir", "Ir", "Ir", "Ir", "Ir", "Ir", "Ir", "Ir", "Ir", "Ir", "Ir", "Ir", "Ir", "Ir", "Ir", "Ir", "Ir", "Ir", "Ir", "Ir", "Ir", "Ir", "Ir", "Ir", "Ir", "Ir", "Ir", "Ir", "Ir"], "cell": [[7.6886, 0.0, 0.0], [0.0, 8.596116, 0.0], [1.890114, -0.787977, 19.69206]], "positions": [[5.74972, 3.431978, 15.570637], [5.749034, 0.900151, 16.207055], [3.816726, 2.637431, 17.150474], [3.829048, 0.051951, 18.033595], [5.749219, 1.750068, 18.803088], [9.592265, -0.82013, 19.696359], [1.935863, 1.675893, 0.916948], [3.857799, 3.368594, 1.689067], [3.857145, 0.824408, 2.599874], [1.935605, 2.544654, 3.517965], [1.934956, -0.018188, 4.170723], [3.91697, 1.825056, 14.261218], [5.75527, 3.538219, 13.145195], [1.910586, 0.978129, 12.458062], [3.831213, 2.691582, 11.59905], [3.831293, 0.134478, 10.677665], [1.912099, 1.842246, 9.858269], [3.836617, 3.548257, 9.029853], [3.835371, 0.985057, 8.105956], [5.758945, 2.683039, 7.259681], [1.911166, 0.160017, 6.571566], [3.841773, 1.820207, 5.412822], [7.600647, 7.679553, 15.563295], [7.656281, 5.191456, 16.236953], [5.749769, 6.919733, 17.188177], [5.749037, 4.345018, 18.035932], [7.675178, 6.040748, 18.821687], [3.822991, 3.467485, 19.722228], [3.858211, 5.970844, 0.923716], [5.775141, 7.671266, 1.686311], [5.776664, 5.120361, 2.59702], [3.856087, 6.843133, 3.513772], [3.858876, 4.277358, 4.173349], [5.75144, 6.010167, 14.361333], [7.684419, 7.860938, 13.171979], [3.831497, 5.294118, 12.472776], [5.755466, 6.993518, 11.614901], [5.75581, 4.439208, 10.688336], [3.834151, 6.139021, 9.875514], [5.756809, 7.843584, 9.03337], [5.757982, 5.28252, 8.113857], [7.680533, 6.978401, 7.264938], [3.832827, 4.464896, 6.571783], [5.764664, 6.120102, 5.410343], [1.90458, 3.539385, 15.550465], [1.906194, 0.869529, 15.981136], [7.681185, 2.636858, 17.150716], [7.667762, 0.051374, 18.034466], [1.904655, 1.750018, 18.820024], [5.747954, -0.818802, 19.721442], [5.780819, 1.67613, 0.917145], [7.701977, 3.369793, 1.702512], [7.701695, 0.819621, 2.588689], [5.776881, 2.544893, 3.518071], [5.783059, -0.017419, 4.170576], [7.588864, 1.825163, 14.262357], [1.911272, 3.501265, 13.157145], [5.754993, 0.973084, 12.42489], [7.679665, 2.691614, 11.599201], [7.681103, 0.134573, 10.677909], [5.756, 1.839067, 9.853746], [7.676707, 3.547478, 9.031571], [7.679849, 0.98509, 8.106607], [1.913764, 2.682615, 7.263289], [5.756143, 0.158947, 6.571362], [7.68664, 1.819417, 5.410094], [3.898713, 7.677283, 15.563456], [3.844049, 5.190594, 16.236758], [1.90526, 6.89895, 17.13067], [1.904424, 4.340089, 18.050874], [3.822901, 6.040792, 18.821511], [7.673088, 3.467747, 19.722511], [7.702516, 5.974095, 0.935492], [1.940593, 7.671262, 1.686235], [1.937962, 5.12015, 2.596636], [7.700458, 6.845129, 3.513898], [7.703691, 4.280355, 4.16908], [1.906756, 6.039945, 14.394163], [3.826366, 7.861456, 13.171823], [7.677969, 5.294169, 12.472968], [1.91125, 6.998763, 11.611995], [1.912005, 4.437423, 10.693935], [7.678296, 6.138842, 9.875648], [1.912398, 7.840734, 9.030353], [1.912952, 5.279906, 8.119884], [3.836308, 6.979095, 7.265126], [7.678951, 4.463437, 6.570737], [1.919046, 6.119502, 5.411847]]}, "relaxed_by_dft_angstrom": {"symbols": ["Ir", "Ir", "Ir", "Ir", "Ir", "Ir", "Ir", "Ir", "Ir", "Ir", "Ir", "Ir", "Ir", "Ir", "Ir", "Ir", "Ir", "Ir", "Ir", "Ir", "Ir", "Ir", "Ir", "Ir", "Ir", "Ir", "Ir", "Ir", "Ir", "Ir", "Ir", "Ir", "Ir", "Ir", "Ir", "Ir", "Ir", "Ir", "Ir", "Ir", "Ir", "Ir", "Ir", "Ir", "Ir", "Ag", "Ir", "Ir", "Ir", "Ir", "Ir", "Ir", "Ir", "Ir", "Ir", "Ir", "Ir", "Ir", "Ir", "Ir", "Ir", "Ir", "Ir", "Ir", "Ir", "Ir", "Ir", "Ir", "Ir", "Ir", "Ir", "Ir", "Ir", "Ir", "Ir", "Ir", "Ir", "Ir", "Ir", "Ir", "Ir", "Ir", "Ir", "Ir", "Ir", "Ir", "Ir", "Ir"], "cell": [[7.6886, 0.0, 0.0], [0.0, 8.596116, 0.0], [1.890114, -0.787977, 19.69206]], "positions": [[5.747131, 3.401098, 15.581203], [5.74702, 0.862498, 16.19774], [3.813383, 2.587756, 17.140107], [3.827708, 0.000888, 18.022611], [5.744938, 1.706746, 18.800538], [9.589342, -0.863002, 19.696295], [1.929684, 1.630719, 0.905757], [3.854002, 3.321452, 1.681471], [3.8535, 0.790109, 2.593788], [1.933189, 2.511833, 3.520438], [1.932567, -0.059472, 4.172467], [3.911584, 1.887705, 14.258235], [5.759086, 3.574291, 13.139974], [1.915178, 1.026618, 12.446816], [3.835654, 2.740634, 11.591527], [3.837369, 0.183911, 10.675839], [1.916764, 1.894441, 9.855065], [3.841415, 3.59886, 9.025332], [3.83914, 1.033169, 8.093598], [5.761492, 2.724203, 7.261723], [1.914792, 0.207636, 6.568331], [3.844469, 1.834245, 5.436692], [7.598563, 7.616144, 15.559511], [7.658464, 5.147823, 16.236908], [5.746578, 6.869478, 17.178349], [5.745478, 4.298612, 18.038377], [7.670506, 5.988826, 18.819874], [3.820741, 3.422117, 19.72315], [3.854357, 5.923324, 0.925563], [5.770657, 7.628515, 1.679795], [5.773865, 5.085792, 2.59841], [3.852692, 6.808786, 3.520651], [3.854503, 4.236341, 4.176379], [5.749534, 5.974336, 14.400624], [7.698561, 7.931238, 13.186582], [3.834376, 5.34249, 12.480371], [5.759732, 7.043231, 11.624655], [5.759874, 4.496591, 10.687917], [3.838445, 6.191671, 9.880883], [5.760384, 7.895213, 9.028832], [5.761867, 5.330664, 8.109466], [7.684922, 7.019532, 7.265229], [3.839459, 4.511005, 6.56875], [5.7669, 6.140377, 5.434761], [1.900489, 3.492796, 15.557442], [1.905298, 0.826259, 15.958018], [7.679171, 2.5867, 17.140117], [7.662942, 0.000819, 18.023301], [1.900978, 1.698343, 18.81319], [5.744379, -0.863583, 19.719136], [5.779075, 1.630655, 0.905707], [7.69812, 3.32734, 1.703416], [7.698145, 0.783087, 2.584638], [5.772045, 2.512872, 3.520964], [5.776735, -0.056261, 4.171848], [7.596828, 1.891258, 14.263328], [1.915915, 3.558462, 13.148296], [5.758742, 1.01331, 12.435309], [7.682388, 2.74047, 11.591367], [7.683007, 0.184488, 10.676137], [5.759635, 1.889529, 9.856653], [7.679974, 3.597159, 9.027582], [7.684162, 1.034833, 8.096598], [1.918311, 2.724342, 7.261085], [5.763105, 0.204338, 6.569543], [7.686462, 1.839123, 5.43983], [3.894851, 7.61441, 15.559839], [3.835297, 5.146761, 16.235295], [1.902025, 6.857067, 17.127305], [1.901341, 4.289451, 18.050181], [3.820287, 5.988852, 18.819303], [7.668625, 3.421677, 19.723307], [7.698571, 5.928046, 0.930142], [1.937511, 7.628883, 1.679981], [1.933618, 5.085493, 2.59795], [7.69631, 6.811055, 3.517633], [7.699654, 4.237871, 4.172653], [1.905153, 6.024139, 14.417512], [3.82286, 7.929958, 13.185654], [7.681954, 5.343218, 12.481176], [1.91493, 7.050901, 11.608536], [1.915904, 4.492752, 10.687398], [7.681999, 6.191258, 9.882068], [1.916562, 7.891787, 9.028281], [1.916957, 5.32906, 8.111218], [3.839019, 7.018283, 7.263833], [7.682297, 4.512891, 6.569053], [1.919378, 6.137339, 5.433295]]}}, {"cell": "Σ5(210) tilt boundary with one Ag", "site": "in place of one Ir, 0.3 Å from site 5, 11 neighbours at 2.70–3.03 Å and the next at 3.50", "energy_from_the_grain_eV": -0.477, "k_mesh": [4, 4, 2], "energy_eV": -1047127.6465681489, "stress_GPa": [[3.5737, -0.0009, -0.1267], [-0.0009, 3.8081, -0.6386], [-0.1267, -0.6386, -1.2037]], "total_site_moment_bohr_magnetons": 0.0, "start_made_by": "relaxation in the learned potential PET-OMat", "start_angstrom": {"symbols": ["Ir", "Ir", "Ir", "Ir", "Ir", "Ir", "Ir", "Ir", "Ir", "Ir", "Ir", "Ir", "Ir", "Ir", "Ir", "Ir", "Ir", "Ir", "Ir", "Ir", "Ir", "Ir", "Ir", "Ir", "Ir", "Ir", "Ir", "Ir", "Ir", "Ir", "Ir", "Ir", "Ir", "Ir", "Ir", "Ir", "Ir", "Ir", "Ir", "Ir", "Ir", "Ir", "Ir", "Ir", "Ir", "Ir", "Ir", "Ir", "Ir", "Ir", "Ir", "Ir", "Ir", "Ir", "Ir", "Ir", "Ir", "Ir", "Ir", "Ir", "Ir", "Ir", "Ir", "Ag", "Ir", "Ir", "Ir", "Ir", "Ir", "Ir", "Ir", "Ir", "Ir", "Ir", "Ir", "Ir", "Ir", "Ir", "Ir", "Ir", "Ir", "Ir", "Ir", "Ir", "Ir", "Ir", "Ir", "Ir"], "cell": [[7.6886, 0.0, 0.0], [0.0, 8.596116, 0.0], [1.890114, -0.787977, 19.69206]], "positions": [[5.745202, 3.447213, 15.56243], [5.747499, 0.910128, 16.221755], [3.823761, 2.624793, 17.134624], [3.823484, 0.060204, 18.032951], [5.745082, 1.754468, 18.807047], [9.58732, -0.830012, 19.708631], [1.93213, 1.669068, 0.908114], [3.851959, 3.368747, 1.678936], [3.851639, 0.815857, 2.584848], [1.930791, 2.543586, 3.506526], [1.932415, -0.005136, 4.166663], [3.827199, 1.742644, 14.378316], [5.759395, 3.523102, 13.162734], [1.914626, 0.988363, 12.485788], [3.835703, 2.694717, 11.605328], [3.834547, 0.150967, 10.696779], [1.91563, 1.843079, 9.887584], [3.841105, 3.559127, 9.033543], [3.823396, 0.985757, 8.119779], [5.761722, 2.691434, 7.259277], [1.915989, 0.074779, 6.565176], [3.921964, 1.70866, 5.288897], [7.666272, 7.7434, 15.561883], [7.669628, 5.207752, 16.21942], [5.746366, 6.918608, 17.134606], [5.746158, 4.359939, 18.033028], [7.667763, 6.051857, 18.813135], [3.822599, 3.472733, 19.707817], [3.854517, 5.96889, 0.923148], [5.776412, 7.660226, 1.691007], [5.77584, 5.107239, 2.596899], [3.852195, 6.82088, 3.517272], [3.848861, 4.23659, 4.189278], [5.750343, 6.041824, 14.37378], [7.680627, 7.831379, 13.161742], [3.843635, 5.280731, 12.461595], [5.759164, 6.995298, 11.617872], [5.759672, 4.439478, 10.697742], [3.835974, 6.155453, 9.88144], [5.76078, 7.865008, 9.04222], [5.762249, 5.296465, 8.159022], [7.669584, 7.001611, 7.290538], [3.904101, 4.533323, 6.572954], [5.765471, 6.154822, 5.414691], [1.900983, 3.446983, 15.558207], [1.902796, 0.910124, 16.223696], [7.668664, 2.625259, 17.134622], [7.667716, 0.060115, 18.030971], [1.90136, 1.754358, 18.807029], [5.746161, -0.83001, 19.7084], [5.776522, 1.671526, 0.903988], [7.701042, 3.368514, 1.67937], [7.69952, 0.815461, 2.585589], [5.7753, 2.5522, 3.471173], [5.775073, -0.032219, 4.161417], [7.674018, 1.742636, 14.377645], [1.915957, 3.537102, 13.154829], [5.758467, 0.985966, 12.464276], [7.682997, 2.694451, 11.606164], [7.685821, 0.15091, 10.696916], [5.7605, 1.849966, 9.861619], [7.678542, 3.559616, 9.035187], [7.700759, 0.987457, 8.119808], [1.920379, 2.737939, 6.993026], [5.762358, 0.176757, 6.586224], [7.615371, 1.706078, 5.292433], [3.82427, 7.743619, 15.563458], [3.824974, 5.208216, 16.221008], [1.901727, 6.918795, 17.133364], [1.900971, 4.359297, 18.030951], [3.822915, 6.052852, 18.816139], [7.666879, 3.470766, 19.709978], [7.698643, 5.968605, 0.922621], [1.93185, 7.658896, 1.692894], [1.931534, 5.101112, 2.595684], [7.696387, 6.820543, 3.518214], [7.70455, 4.236525, 4.189487], [1.906498, 6.043811, 14.369269], [3.83903, 7.831602, 13.162295], [7.673372, 5.280309, 12.461876], [1.914938, 6.986579, 11.630882], [1.915883, 4.433927, 10.668516], [7.684646, 6.155469, 9.881678], [1.9158, 7.86674, 9.050634], [1.917867, 5.308255, 8.110365], [3.855196, 7.002973, 7.290432], [7.620185, 4.530552, 6.572302], [1.921664, 6.130238, 5.434295]]}, "relaxed_by_dft_angstrom": {"symbols": ["Ir", "Ir", "Ir", "Ir", "Ir", "Ir", "Ir", "Ir", "Ir", "Ir", "Ir", "Ir", "Ir", "Ir", "Ir", "Ir", "Ir", "Ir", "Ir", "Ir", "Ir", "Ir", "Ir", "Ir", "Ir", "Ir", "Ir", "Ir", "Ir", "Ir", "Ir", "Ir", "Ir", "Ir", "Ir", "Ir", "Ir", "Ir", "Ir", "Ir", "Ir", "Ir", "Ir", "Ir", "Ir", "Ir", "Ir", "Ir", "Ir", "Ir", "Ir", "Ir", "Ir", "Ir", "Ir", "Ir", "Ir", "Ir", "Ir", "Ir", "Ir", "Ir", "Ir", "Ag", "Ir", "Ir", "Ir", "Ir", "Ir", "Ir", "Ir", "Ir", "Ir", "Ir", "Ir", "Ir", "Ir", "Ir", "Ir", "Ir", "Ir", "Ir", "Ir", "Ir", "Ir", "Ir", "Ir", "Ir"], "cell": [[7.6886, 0.0, 0.0], [0.0, 8.596116, 0.0], [1.890114, -0.787977, 19.69206]], "positions": [[5.743934, 3.430611, 15.562885], [5.746425, 0.899339, 16.219847], [3.823543, 2.612968, 17.132866], [3.821784, 0.044449, 18.033214], [5.743245, 1.739843, 18.804124], [9.586522, -0.839961, 19.709092], [1.931094, 1.658679, 0.905235], [3.85261, 3.360918, 1.679714], [3.850693, 0.807974, 2.584788], [1.929895, 2.532098, 3.501149], [1.930652, -0.014436, 4.160291], [3.825803, 1.743648, 14.395121], [5.761987, 3.540475, 13.160104], [1.915396, 0.999052, 12.488108], [3.832332, 2.708958, 11.597281], [3.835378, 0.168403, 10.695246], [1.917245, 1.857616, 9.8847], [3.848064, 3.573685, 9.029962], [3.823806, 1.006973, 8.106432], [5.763146, 2.702958, 7.256745], [1.917775, 0.08249, 6.571247], [3.919726, 1.674811, 5.279639], [7.665176, 7.725491, 15.564399], [7.667692, 5.195389, 16.221612], [5.744565, 6.907897, 17.134554], [5.743789, 4.345692, 18.034023], [7.666348, 6.038188, 18.814242], [3.821449, 3.461248, 19.712252], [3.853745, 5.956501, 0.922969], [5.774986, 7.646404, 1.693155], [5.774612, 5.10006, 2.609279], [3.850773, 6.812194, 3.522163], [3.839712, 4.219039, 4.195888], [5.75015, 6.039963, 14.385558], [7.681999, 7.847642, 13.165357], [3.844418, 5.290175, 12.458018], [5.76099, 7.007383, 11.621477], [5.761207, 4.456549, 10.693696], [3.838994, 6.173619, 9.880527], [5.762229, 7.878017, 9.04725], [5.763537, 5.318273, 8.146801], [7.674253, 7.012644, 7.28557], [3.904298, 4.550746, 6.569097], [5.766659, 6.186859, 5.433804], [1.900065, 3.429037, 15.560803], [1.901032, 0.899167, 16.221844], [7.666316, 2.614935, 17.132499], [7.6668, 0.045033, 18.031831], [1.90012, 1.740787, 18.804218], [5.745019, -0.840173, 19.708561], [5.774942, 1.66135, 0.902924], [7.697291, 3.360379, 1.679294], [7.69782, 0.807713, 2.585201], [5.774119, 2.546653, 3.481356], [5.773945, -0.023132, 4.156633], [7.674197, 1.744537, 14.391908], [1.918304, 3.556674, 13.156269], [5.760052, 1.002146, 12.4574], [7.689282, 2.709378, 11.59789], [7.6875, 0.168861, 10.695406], [5.76171, 1.858858, 9.86576], [7.675551, 3.573428, 9.030484], [7.703305, 1.008502, 8.105604], [1.921667, 2.750909, 6.992747], [5.764035, 0.171064, 6.593833], [7.619939, 1.673209, 5.283679], [3.822921, 7.727536, 15.565107], [3.824153, 5.195545, 16.221543], [1.900971, 6.906711, 17.131339], [1.900549, 4.345266, 18.030837], [3.821521, 6.03896, 18.815771], [7.665942, 3.46002, 19.709759], [7.696366, 5.956064, 0.922036], [1.930384, 7.648303, 1.692162], [1.930022, 5.092919, 2.597812], [7.695402, 6.812366, 3.521902], [7.711105, 4.219165, 4.196308], [1.906088, 6.047356, 14.384911], [3.842431, 7.84669, 13.164721], [7.675348, 5.290486, 12.458345], [1.916116, 7.002811, 11.623613], [1.917347, 4.451675, 10.665154], [7.684677, 6.173389, 9.880858], [1.917632, 7.881871, 9.053164], [1.918983, 5.326528, 8.103602], [3.852429, 7.013444, 7.284411], [7.622641, 4.548861, 6.56914], [1.922178, 6.139117, 5.43763]]}}, {"cell": "clean Σ9(221) tilt boundary", "k_mesh": [4, 4, 2], "energy_eV": -1147066.0286513057, "stress_GPa": [[1.8334, -0.0, -0.0], [-0.0, 0.2645, -0.0], [-0.0, -0.0, -0.5815]], "total_site_moment_bohr_magnetons": 0.0, "start_made_by": "relaxation in the learned potential PET-OMat", "start_angstrom": {"symbols": ["Ir", "Ir", "Ir", "Ir", "Ir", "Ir", "Ir", "Ir", "Ir", "Ir", "Ir", "Ir", "Ir", "Ir", "Ir", "Ir", "Ir", "Ir", "Ir", "Ir", "Ir", "Ir", "Ir", "Ir", "Ir", "Ir", "Ir", "Ir", "Ir", "Ir", "Ir", "Ir", "Ir", "Ir", "Ir", "Ir", "Ir", "Ir", "Ir", "Ir", "Ir", "Ir", "Ir", "Ir", "Ir", "Ir", "Ir", "Ir", "Ir", "Ir", "Ir", "Ir", "Ir", "Ir", "Ir", "Ir", "Ir", "Ir", "Ir", "Ir", "Ir", "Ir", "Ir", "Ir", "Ir", "Ir", "Ir", "Ir", "Ir", "Ir", "Ir", "Ir", "Ir", "Ir", "Ir", "Ir", "Ir", "Ir", "Ir", "Ir", "Ir", "Ir", "Ir", "Ir", "Ir", "Ir", "Ir", "Ir", "Ir", "Ir", "Ir", "Ir", "Ir", "Ir", "Ir", "Ir"], "cell": [[8.154992, 0.0, -0.0], [-0.0, 8.154992, -0.0], [0.0, 0.0, 21.099792]], "positions": [[0.678684, 7.547526, 16.382604], [2.037849, 1.568102, 17.001145], [0.678684, 3.905621, 17.550378], [2.037849, 6.122814, 18.220064], [0.678684, 0.233562, 18.90288], [2.037849, 2.520916, 19.515899], [0.678684, 4.768518, 20.141892], [2.037849, 7.015633, 20.797578], [0.678684, 1.164961, 0.329285], [2.037849, 3.412075, 0.98497], [0.678684, 5.659678, 1.610963], [2.037849, 7.947032, 2.223982], [0.678684, 2.05778, 2.906798], [2.037849, 4.274973, 3.576485], [0.678684, 6.612492, 4.125717], [2.037849, 0.633068, 4.744258], [2.037849, 3.47003, 15.294155], [0.678684, 5.645598, 14.675613], [2.037849, 7.983117, 14.126381], [0.678684, 2.045318, 13.456694], [2.037849, 4.311058, 12.773879], [0.678684, 6.598411, 12.160859], [2.037849, 0.691023, 11.534866], [0.678684, 2.938137, 10.879181], [2.037849, 5.242457, 10.247682], [0.678684, 7.489571, 9.591996], [2.037849, 1.582182, 8.966003], [0.678684, 3.869536, 8.352984], [2.037849, 6.135276, 7.670168], [0.678684, 0.197477, 7.000481], [2.037849, 2.534996, 6.451249], [0.678684, 4.710563, 5.832708], [3.397014, 7.547526, 16.382604], [4.75618, 1.568102, 17.001145], [3.397014, 3.905621, 17.550378], [4.75618, 6.122814, 18.220064], [3.397014, 0.233562, 18.90288], [4.75618, 2.520916, 19.515899], [3.397014, 4.768518, 20.141892], [4.75618, 7.015633, 20.797578], [3.397014, 1.164961, 0.329285], [4.75618, 3.412075, 0.98497], [3.397014, 5.659678, 1.610963], [4.75618, 7.947032, 2.223982], [3.397014, 2.05778, 2.906798], [4.75618, 4.274973, 3.576485], [3.397014, 6.612492, 4.125717], [4.75618, 0.633068, 4.744258], [4.75618, 3.47003, 15.294155], [3.397014, 5.645598, 14.675613], [4.75618, 7.983117, 14.126381], [3.397014, 2.045318, 13.456694], [4.75618, 4.311058, 12.773879], [3.397014, 6.598411, 12.160859], [4.75618, 0.691023, 11.534866], [3.397014, 2.938137, 10.879181], [4.75618, 5.242457, 10.247682], [3.397014, 7.489571, 9.591996], [4.75618, 1.582182, 8.966003], [3.397014, 3.869536, 8.352984], [4.75618, 6.135276, 7.670168], [3.397014, 0.197477, 7.000481], [4.75618, 2.534996, 6.451249], [3.397014, 4.710563, 5.832708], [6.115345, 7.547526, 16.382604], [7.47451, 1.568102, 17.001145], [6.115345, 3.905621, 17.550378], [7.47451, 6.122814, 18.220064], [6.115345, 0.233562, 18.90288], [7.47451, 2.520916, 19.515899], [6.115345, 4.768518, 20.141892], [7.47451, 7.015633, 20.797578], [6.115345, 1.164961, 0.329285], [7.47451, 3.412075, 0.98497], [6.115345, 5.659678, 1.610963], [7.47451, 7.947032, 2.223982], [6.115345, 2.05778, 2.906798], [7.47451, 4.274973, 3.576485], [6.115345, 6.612492, 4.125717], [7.47451, 0.633068, 4.744258], [7.47451, 3.47003, 15.294155], [6.115345, 5.645598, 14.675613], [7.47451, 7.983117, 14.126381], [6.115345, 2.045318, 13.456694], [7.47451, 4.311058, 12.773879], [6.115345, 6.598411, 12.160859], [7.47451, 0.691023, 11.534866], [6.115345, 2.938137, 10.879181], [7.47451, 5.242457, 10.247682], [6.115345, 7.489571, 9.591996], [7.47451, 1.582182, 8.966003], [6.115345, 3.869536, 8.352984], [7.47451, 6.135276, 7.670168], [6.115345, 0.197477, 7.000481], [7.47451, 2.534996, 6.451249], [6.115345, 4.710563, 5.832708]]}, "relaxed_by_dft_angstrom": {"symbols": ["Ir", "Ir", "Ir", "Ir", "Ir", "Ir", "Ir", "Ir", "Ir", "Ir", "Ir", "Ir", "Ir", "Ir", "Ir", "Ir", "Ir", "Ir", "Ir", "Ir", "Ir", "Ir", "Ir", "Ir", "Ir", "Ir", "Ir", "Ir", "Ir", "Ir", "Ir", "Ir", "Ir", "Ir", "Ir", "Ir", "Ir", "Ir", "Ir", "Ir", "Ir", "Ir", "Ir", "Ir", "Ir", "Ir", "Ir", "Ir", "Ir", "Ir", "Ir", "Ir", "Ir", "Ir", "Ir", "Ir", "Ir", "Ir", "Ir", "Ir", "Ir", "Ir", "Ir", "Ir", "Ir", "Ir", "Ir", "Ir", "Ir", "Ir", "Ir", "Ir", "Ir", "Ir", "Ir", "Ir", "Ir", "Ir", "Ir", "Ir", "Ir", "Ir", "Ir", "Ir", "Ir", "Ir", "Ir", "Ir", "Ir", "Ir", "Ir", "Ir", "Ir", "Ir", "Ir", "Ir"], "cell": [[8.154992, 0.0, 0.0], [0.0, 8.154992, 0.0], [0.0, 0.0, 21.099792]], "positions": [[0.678684, 7.545888, 16.38492], [2.037849, 1.570684, 17.001406], [0.678684, 3.912919, 17.555837], [2.037849, 6.133328, 18.237597], [0.678684, 0.245421, 18.905398], [2.037849, 2.519576, 19.513213], [0.678684, 4.77002, 20.144828], [2.037849, 7.016906, 20.796733], [0.678684, 1.163688, 0.330129], [2.037849, 3.410573, 0.982035], [0.678684, 5.661018, 1.613649], [2.037849, 7.935173, 2.221464], [0.678684, 2.047265, 2.889265], [2.037849, 4.267675, 3.571025], [0.678684, 6.609909, 4.125457], [2.037849, 0.634706, 4.741943], [2.037849, 3.468392, 15.291839], [0.678684, 5.64818, 14.675353], [2.037849, 7.990415, 14.120921], [0.678684, 2.055832, 13.439161], [2.037849, 4.322917, 12.77136], [0.678684, 6.597072, 12.163545], [2.037849, 0.692524, 11.531931], [0.678684, 2.93941, 10.880025], [2.037849, 5.241184, 10.246837], [0.678684, 7.488069, 9.594932], [2.037849, 1.583522, 8.963317], [0.678684, 3.857677, 8.355502], [2.037849, 6.124761, 7.687701], [0.678684, 0.190179, 7.005941], [2.037849, 2.532413, 6.45151], [0.678684, 4.712202, 5.835024], [3.397014, 7.545888, 16.38492], [4.75618, 1.570684, 17.001406], [3.397014, 3.912919, 17.555837], [4.75618, 6.133328, 18.237597], [3.397014, 0.245421, 18.905398], [4.75618, 2.519576, 19.513213], [3.397014, 4.77002, 20.144828], [4.75618, 7.016906, 20.796733], [3.397014, 1.163688, 0.330129], [4.75618, 3.410573, 0.982035], [3.397014, 5.661018, 1.613649], [4.75618, 7.935173, 2.221464], [3.397014, 2.047265, 2.889265], [4.75618, 4.267675, 3.571025], [3.397014, 6.609909, 4.125457], [4.75618, 0.634706, 4.741943], [4.75618, 3.468392, 15.291839], [3.397014, 5.64818, 14.675353], [4.75618, 7.990415, 14.120921], [3.397014, 2.055832, 13.439161], [4.75618, 4.322917, 12.77136], [3.397014, 6.597072, 12.163545], [4.75618, 0.692524, 11.531931], [3.397014, 2.93941, 10.880025], [4.75618, 5.241184, 10.246837], [3.397014, 7.488069, 9.594932], [4.75618, 1.583522, 8.963317], [3.397014, 3.857677, 8.355502], [4.75618, 6.124761, 7.687701], [3.397014, 0.190179, 7.005941], [4.75618, 2.532413, 6.45151], [3.397014, 4.712202, 5.835024], [6.115345, 7.545888, 16.38492], [7.47451, 1.570684, 17.001406], [6.115345, 3.912919, 17.555837], [7.47451, 6.133328, 18.237597], [6.115345, 0.245421, 18.905398], [7.47451, 2.519576, 19.513213], [6.115345, 4.77002, 20.144828], [7.47451, 7.016906, 20.796733], [6.115345, 1.163688, 0.330129], [7.47451, 3.410573, 0.982035], [6.115345, 5.661018, 1.613649], [7.47451, 7.935173, 2.221464], [6.115345, 2.047265, 2.889265], [7.47451, 4.267675, 3.571025], [6.115345, 6.609909, 4.125457], [7.47451, 0.634706, 4.741943], [7.47451, 3.468392, 15.291839], [6.115345, 5.64818, 14.675353], [7.47451, 7.990415, 14.120921], [6.115345, 2.055832, 13.439161], [7.47451, 4.322917, 12.77136], [6.115345, 6.597072, 12.163545], [7.47451, 0.692524, 11.531931], [6.115345, 2.93941, 10.880025], [7.47451, 5.241184, 10.246837], [6.115345, 7.488069, 9.594932], [7.47451, 1.583522, 8.963317], [6.115345, 3.857677, 8.355502], [7.47451, 6.124761, 7.687701], [6.115345, 0.190179, 7.005941], [7.47451, 2.532413, 6.45151], [6.115345, 4.712202, 5.835024]]}}, {"cell": "Σ9(221) tilt boundary with one Ag", "site": "in place of one Ir, 0.1 Å from site 2, with like sites only 2.72 Å apart, 10 neighbours at 2.57–2.83 Å and the next at 3.25", "energy_from_the_grain_eV": -0.414, "k_mesh": [4, 4, 2], "energy_eV": -1142720.11030762, "stress_GPa": [[1.5269, -0.0, -0.0], [-0.0, -0.5545, -0.4888], [-0.0, -0.4888, -1.0348]], "total_site_moment_bohr_magnetons": 0.0, "start_made_by": "relaxation in the learned potential PET-OMat", "start_angstrom": {"symbols": ["Ir", "Ir", "Ir", "Ir", "Ir", "Ir", "Ir", "Ir", "Ir", "Ir", "Ir", "Ir", "Ir", "Ir", "Ir", "Ir", "Ir", "Ir", "Ir", "Ir", "Ir", "Ir", "Ir", "Ir", "Ir", "Ir", "Ir", "Ir", "Ir", "Ir", "Ir", "Ir", "Ir", "Ir", "Ir", "Ir", "Ir", "Ir", "Ir", "Ir", "Ir", "Ir", "Ir", "Ir", "Ir", "Ir", "Ir", "Ir", "Ir", "Ir", "Ir", "Ir", "Ir", "Ir", "Ir", "Ir", "Ir", "Ir", "Ir", "Ir", "Ir", "Ir", "Ir", "Ir", "Ir", "Ir", "Ir", "Ir", "Ir", "Ir", "Ir", "Ir", "Ir", "Ir", "Ir", "Ir", "Ir", "Ir", "Ir", "Ir", "Ir", "Ag", "Ir", "Ir", "Ir", "Ir", "Ir", "Ir", "Ir", "Ir", "Ir", "Ir", "Ir", "Ir", "Ir", "Ir"], "cell": [[8.154992, 0.0, 0.0], [0.0, 8.154992, 0.0], [0.0, 0.0, 21.099792]], "positions": [[0.673112, 7.588599, 16.37982], [2.038793, 1.598403, 17.038259], [0.674554, 3.964721, 17.522387], [2.038793, 6.171899, 18.243377], [0.683333, 0.266543, 18.923768], [2.038793, 2.558515, 19.520549], [0.67675, 4.805483, 20.141838], [2.038793, 7.041314, 20.808315], [0.681536, 1.192919, 0.339731], [2.038793, 3.442359, 0.983488], [0.679321, 5.687453, 1.620631], [2.038793, 7.957225, 2.229667], [0.680611, 2.072425, 2.894972], [2.038793, 4.291963, 3.569001], [0.679408, 6.625844, 4.140012], [2.038793, 0.652907, 4.742237], [2.038793, 3.418098, 15.278067], [0.710474, 5.614171, 14.707485], [2.038793, 7.942336, 14.107196], [0.679721, 2.023382, 13.43167], [2.038793, 4.283945, 12.773573], [0.665613, 6.564844, 12.184997], [2.038793, 0.658182, 11.526898], [0.678763, 2.916702, 10.874611], [2.038793, 5.221839, 10.25196], [0.680282, 7.465597, 9.59285], [2.038793, 1.571875, 8.978167], [0.679461, 3.842758, 8.354663], [2.038793, 6.108341, 7.691064], [0.681852, 0.16871, 6.999269], [2.038793, 2.520185, 6.463883], [0.681026, 4.698545, 5.833553], [3.404474, 7.588599, 16.37982], [4.740042, 1.613648, 17.063671], [3.403032, 3.964721, 17.522387], [4.765427, 6.17354, 18.228487], [3.394253, 0.266543, 18.923768], [4.753233, 2.558684, 19.534588], [3.400836, 4.805483, 20.141838], [4.758599, 7.043425, 20.805628], [3.39605, 1.192919, 0.339731], [4.756217, 3.441198, 0.990382], [3.398265, 5.687453, 1.620631], [4.757127, 7.958508, 2.227625], [3.396976, 2.072425, 2.894972], [4.756801, 4.291233, 3.572644], [3.398178, 6.625844, 4.140012], [4.757562, 0.652716, 4.742055], [4.760859, 3.385722, 15.279453], [3.367112, 5.614171, 14.707485], [4.740124, 7.982597, 14.108836], [3.397865, 2.023382, 13.43167], [4.74782, 4.291276, 12.755553], [3.411973, 6.564844, 12.184997], [4.756935, 0.661055, 11.526478], [3.398824, 2.916702, 10.874611], [4.757449, 5.222003, 10.24901], [3.397304, 7.465597, 9.59285], [4.756261, 1.564532, 8.95825], [3.398125, 3.842758, 8.354663], [4.755529, 6.105701, 7.687635], [3.395734, 0.16871, 6.999269], [4.756717, 2.524699, 6.459736], [3.39656, 4.698545, 5.833553], [6.116289, 7.691351, 16.383175], [7.492537, 1.613648, 17.063671], [6.116289, 3.939169, 17.556521], [7.467151, 6.17354, 18.228487], [6.116289, 0.284631, 18.92998], [7.479345, 2.558684, 19.534588], [6.116289, 4.805096, 20.14751], [7.473979, 7.043425, 20.805628], [6.116289, 1.194959, 0.342575], [7.476361, 3.441198, 0.990382], [6.116289, 5.687347, 1.621807], [7.475451, 7.958508, 2.227625], [6.116289, 2.072063, 2.897746], [7.475777, 4.291233, 3.572644], [6.116289, 6.625778, 4.139899], [7.475016, 0.652716, 4.742055], [7.471719, 3.385722, 15.279453], [6.116289, 5.649005, 14.828502], [7.492454, 7.982597, 14.108836], [6.116289, 2.039432, 13.430898], [7.484759, 4.291276, 12.755553], [6.116289, 6.571068, 12.139816], [7.475643, 0.661055, 11.526478], [6.116289, 2.917626, 10.886602], [7.475129, 5.222003, 10.24901], [6.116289, 7.47163, 9.580647], [7.476317, 1.564532, 8.95825], [6.116289, 3.841357, 8.358061], [7.47705, 6.105701, 7.687635], [6.116289, 0.174212, 7.009769], [7.475861, 2.524699, 6.459736], [6.116289, 4.699967, 5.834389]]}, "relaxed_by_dft_angstrom": {"symbols": ["Ir", "Ir", "Ir", "Ir", "Ir", "Ir", "Ir", "Ir", "Ir", "Ir", "Ir", "Ir", "Ir", "Ir", "Ir", "Ir", "Ir", "Ir", "Ir", "Ir", "Ir", "Ir", "Ir", "Ir", "Ir", "Ir", "Ir", "Ir", "Ir", "Ir", "Ir", "Ir", "Ir", "Ir", "Ir", "Ir", "Ir", "Ir", "Ir", "Ir", "Ir", "Ir", "Ir", "Ir", "Ir", "Ir", "Ir", "Ir", "Ir", "Ir", "Ir", "Ir", "Ir", "Ir", "Ir", "Ir", "Ir", "Ir", "Ir", "Ir", "Ir", "Ir", "Ir", "Ir", "Ir", "Ir", "Ir", "Ir", "Ir", "Ir", "Ir", "Ir", "Ir", "Ir", "Ir", "Ir", "Ir", "Ir", "Ir", "Ir", "Ir", "Ag", "Ir", "Ir", "Ir", "Ir", "Ir", "Ir", "Ir", "Ir", "Ir", "Ir", "Ir", "Ir", "Ir", "Ir"], "cell": [[8.154992, 0.0, 0.0], [0.0, 8.154992, 0.0], [0.0, 0.0, 21.099792]], "positions": [[0.678264, 7.584012, 16.382056], [2.038793, 1.59419, 17.029478], [0.675544, 3.957904, 17.532116], [2.038793, 6.167005, 18.242093], [0.685396, 0.267279, 18.929976], [2.038793, 2.557448, 19.5196], [0.677132, 4.804852, 20.14517], [2.038793, 7.039765, 20.80647], [0.682133, 1.193233, 0.338619], [2.038793, 3.441003, 0.985421], [0.679067, 5.688388, 1.620853], [2.038793, 7.96074, 2.229714], [0.6801, 2.075298, 2.897391], [2.038793, 4.296534, 3.568003], [0.67968, 6.626761, 4.13922], [2.038793, 0.653446, 4.741581], [2.038793, 3.42664, 15.285659], [0.711607, 5.617357, 14.697674], [2.038793, 7.943094, 14.113834], [0.67669, 2.023732, 13.43398], [2.038793, 4.275124, 12.775249], [0.666403, 6.566268, 12.17999], [2.038793, 0.658371, 11.53398], [0.681456, 2.916002, 10.873054], [2.038793, 5.223298, 10.25085], [0.679871, 7.467194, 9.596488], [2.038793, 1.569873, 8.976808], [0.680794, 3.843783, 8.355721], [2.038793, 6.110365, 7.690487], [0.682701, 0.166841, 6.994833], [2.038793, 2.520734, 6.462352], [0.680162, 4.698545, 5.833256], [3.399323, 7.584012, 16.382056], [4.737096, 1.605531, 17.050014], [3.402043, 3.957904, 17.532116], [4.76217, 6.167889, 18.228978], [3.39219, 0.267279, 18.929976], [4.752903, 2.557169, 19.534819], [3.400454, 4.804852, 20.14517], [4.76174, 7.045191, 20.805532], [3.395453, 1.193233, 0.338619], [4.756911, 3.441044, 0.990185], [3.398519, 5.688388, 1.620853], [4.757147, 7.963262, 2.229198], [3.397486, 2.075298, 2.897391], [4.757626, 4.295493, 3.569527], [3.397906, 6.626761, 4.13922], [4.756805, 0.653657, 4.74313], [4.764881, 3.394168, 15.288814], [3.365979, 5.617357, 14.697674], [4.74778, 7.980588, 14.117681], [3.400897, 2.023732, 13.43398], [4.746236, 4.283844, 12.751481], [3.411183, 6.566268, 12.17999], [4.756635, 0.666739, 11.528039], [3.39613, 2.916002, 10.873054], [4.759644, 5.223503, 10.248005], [3.397715, 7.467194, 9.596488], [4.756174, 1.563125, 8.957507], [3.396792, 3.843783, 8.355721], [4.753863, 6.108242, 7.682969], [3.394885, 0.166841, 6.994833], [4.757973, 2.525526, 6.463366], [3.397424, 4.698545, 5.833256], [6.116289, 7.667652, 16.392317], [7.495482, 1.605531, 17.050014], [6.116289, 3.937189, 17.560454], [7.470408, 6.167889, 18.228978], [6.116289, 0.29018, 18.92011], [7.479675, 2.557169, 19.534819], [6.116289, 4.803151, 20.147456], [7.470839, 7.045191, 20.805532], [6.116289, 1.193754, 0.340546], [7.475667, 3.441044, 0.990185], [6.116289, 5.687206, 1.621659], [7.475431, 7.963262, 2.229198], [6.116289, 2.074149, 2.901167], [7.474953, 4.295493, 3.569527], [6.116289, 6.62612, 4.137705], [7.475774, 0.653657, 4.74313], [7.467697, 3.394168, 15.288814], [6.116289, 5.649246, 14.801606], [7.484798, 7.980588, 14.117681], [6.116289, 2.039231, 13.438644], [7.486343, 4.283844, 12.751481], [6.116289, 6.578845, 12.132165], [7.475943, 0.666739, 11.528039], [6.116289, 2.914749, 10.883797], [7.472934, 5.223503, 10.248005], [6.116289, 7.475465, 9.580977], [7.476404, 1.563125, 8.957507], [6.116289, 3.845752, 8.361936], [7.478715, 6.108242, 7.682969], [6.116289, 0.176704, 7.010765], [7.474605, 2.525526, 6.463366], [6.116289, 4.700674, 5.836003]]}}, {"cell": "Σ9(221) tilt boundary with one Ag", "site": "in place of one Ir, 0.1 Å from site 3, with like sites only 2.72 Å apart, 12 neighbours at 2.71–3.23 Å and the next at 3.69", "energy_from_the_grain_eV": -0.388, "k_mesh": [4, 4, 2], "energy_eV": -1142720.0815685352, "stress_GPa": [[1.1434, -0.0, -0.0], [-0.0, -0.0524, 0.6337], [-0.0, 0.6337, -1.33]], "total_site_moment_bohr_magnetons": 0.0, "start_made_by": "relaxation in the learned potential PET-OMat", "start_angstrom": {"symbols": ["Ir", "Ir", "Ir", "Ir", "Ir", "Ir", "Ir", "Ir", "Ir", "Ir", "Ir", "Ir", "Ir", "Ir", "Ir", "Ir", "Ir", "Ir", "Ag", "Ir", "Ir", "Ir", "Ir", "Ir", "Ir", "Ir", "Ir", "Ir", "Ir", "Ir", "Ir", "Ir", "Ir", "Ir", "Ir", "Ir", "Ir", "Ir", "Ir", "Ir", "Ir", "Ir", "Ir", "Ir", "Ir", "Ir", "Ir", "Ir", "Ir", "Ir", "Ir", "Ir", "Ir", "Ir", "Ir", "Ir", "Ir", "Ir", "Ir", "Ir", "Ir", "Ir", "Ir", "Ir", "Ir", "Ir", "Ir", "Ir", "Ir", "Ir", "Ir", "Ir", "Ir", "Ir", "Ir", "Ir", "Ir", "Ir", "Ir", "Ir", "Ir", "Ir", "Ir", "Ir", "Ir", "Ir", "Ir", "Ir", "Ir", "Ir", "Ir", "Ir", "Ir", "Ir", "Ir", "Ir"], "cell": [[8.154992, 0.0, 0.0], [0.0, 8.154992, 0.0], [0.0, 0.0, 21.099792]], "positions": [[0.647268, 7.464489, 16.434653], [2.038793, 1.523623, 16.998903], [0.681695, 3.869979, 17.575981], [2.038793, 6.108512, 18.247755], [0.680673, 0.230643, 18.922548], [2.038793, 2.493264, 19.528811], [0.680068, 4.742397, 20.160981], [2.038793, 6.995922, 20.805039], [0.678339, 1.145258, 0.343366], [2.038793, 3.392058, 0.99223], [0.679072, 5.644184, 1.619747], [2.038793, 7.919944, 2.22831], [0.680093, 2.033167, 2.899274], [2.038793, 4.252321, 3.580535], [0.679357, 6.603872, 4.12423], [2.038793, 0.626646, 4.748826], [2.038793, 3.469769, 15.296509], [0.673509, 5.656342, 14.681192], [2.038793, 8.117128, 14.196603], [0.643283, 2.142405, 13.391387], [2.038793, 4.367683, 12.775837], [0.672939, 6.626012, 12.152808], [2.038793, 0.732051, 11.499378], [0.678935, 2.974539, 10.868951], [2.038793, 5.270656, 10.248073], [0.677714, 7.515188, 9.597017], [2.038793, 1.612109, 8.961497], [0.67971, 3.882888, 8.34784], [2.038793, 6.14739, 7.690427], [0.679422, 0.212631, 7.012219], [2.038793, 2.544292, 6.454262], [0.680864, 4.727709, 5.837206], [3.430318, 7.464489, 16.434653], [4.750179, 1.5393, 16.968231], [3.395891, 3.869979, 17.575981], [4.757612, 6.098344, 18.265758], [3.396913, 0.230643, 18.922548], [4.756948, 2.492387, 19.515919], [3.397518, 4.742397, 20.160981], [4.758505, 6.999628, 20.808797], [3.399247, 1.145258, 0.343366], [4.757835, 3.389935, 0.993663], [3.398514, 5.644184, 1.619747], [4.757456, 7.921003, 2.229495], [3.397493, 2.033167, 2.899274], [4.757161, 4.250465, 3.582528], [3.398229, 6.603872, 4.12423], [4.758494, 0.625013, 4.750541], [4.752305, 3.49938, 15.303074], [3.404078, 5.656342, 14.681192], [4.799793, 8.03884, 14.142181], [3.434303, 2.142405, 13.391387], [4.761062, 4.36707, 12.76098], [3.404647, 6.626012, 12.152808], [4.744559, 0.723015, 11.539069], [3.398652, 2.974539, 10.868951], [4.760178, 5.268693, 10.238187], [3.399872, 7.515188, 9.597017], [4.758041, 1.610267, 8.961317], [3.397877, 3.882888, 8.34784], [4.756289, 6.146974, 7.683114], [3.398165, 0.212631, 7.012219], [4.758185, 2.548654, 6.444365], [3.396722, 4.727709, 5.837206], [6.116289, 7.507765, 16.408846], [7.482399, 1.5393, 16.968231], [6.116289, 3.877895, 17.576491], [7.474966, 6.098344, 18.265758], [6.116289, 0.229132, 18.912463], [7.475631, 2.492387, 19.515919], [6.116289, 4.748447, 20.151239], [7.474073, 6.999628, 20.808797], [6.116289, 1.145613, 0.337937], [7.474744, 3.389935, 0.993663], [6.116289, 5.641383, 1.621041], [7.475123, 7.921003, 2.229495], [6.116289, 2.033815, 2.895886], [7.475417, 4.250465, 3.582528], [6.116289, 6.602426, 4.125028], [7.474085, 0.625013, 4.750541], [7.480274, 3.49938, 15.303074], [6.116289, 5.676882, 14.659005], [7.432786, 8.03884, 14.142181], [6.116289, 2.089612, 13.447726], [7.471516, 4.36707, 12.76098], [6.116289, 6.628636, 12.165984], [7.488019, 0.723015, 11.539069], [6.116289, 2.962056, 10.875751], [7.472401, 5.268693, 10.238187], [6.116289, 7.515123, 9.593151], [7.474537, 1.610267, 8.961317], [6.116289, 3.886835, 8.363434], [7.47629, 6.146974, 7.683114], [6.116289, 0.215264, 7.01684], [7.474393, 2.548654, 6.444365], [6.116289, 4.726958, 5.841106]]}, "relaxed_by_dft_angstrom": {"symbols": ["Ir", "Ir", "Ir", "Ir", "Ir", "Ir", "Ir", "Ir", "Ir", "Ir", "Ir", "Ir", "Ir", "Ir", "Ir", "Ir", "Ir", "Ir", "Ag", "Ir", "Ir", "Ir", "Ir", "Ir", "Ir", "Ir", "Ir", "Ir", "Ir", "Ir", "Ir", "Ir", "Ir", "Ir", "Ir", "Ir", "Ir", "Ir", "Ir", "Ir", "Ir", "Ir", "Ir", "Ir", "Ir", "Ir", "Ir", "Ir", "Ir", "Ir", "Ir", "Ir", "Ir", "Ir", "Ir", "Ir", "Ir", "Ir", "Ir", "Ir", "Ir", "Ir", "Ir", "Ir", "Ir", "Ir", "Ir", "Ir", "Ir", "Ir", "Ir", "Ir", "Ir", "Ir", "Ir", "Ir", "Ir", "Ir", "Ir", "Ir", "Ir", "Ir", "Ir", "Ir", "Ir", "Ir", "Ir", "Ir", "Ir", "Ir", "Ir", "Ir", "Ir", "Ir", "Ir", "Ir"], "cell": [[8.154992, 0.0, 0.0], [0.0, 8.154992, 0.0], [0.0, 0.0, 21.099792]], "positions": [[0.656568, 7.468627, 16.432459], [2.038793, 1.526845, 17.009022], [0.68314, 3.866662, 17.575682], [2.038793, 6.098996, 18.245388], [0.677639, 0.223099, 18.9181], [2.038793, 2.490923, 19.530177], [0.678241, 4.738042, 20.161204], [2.038793, 6.992737, 20.802774], [0.678878, 1.143331, 0.343245], [2.038793, 3.388432, 0.991877], [0.679114, 5.640726, 1.619465], [2.038793, 7.91763, 2.22621], [0.681063, 2.027755, 2.902425], [2.038793, 4.247496, 3.583043], [0.679855, 6.600297, 4.119891], [2.038793, 0.620775, 4.750778], [2.038793, 3.472833, 15.293253], [0.673407, 5.660301, 14.683911], [2.038793, 8.110232, 14.187074], [0.643989, 2.140418, 13.402599], [2.038793, 4.372103, 12.768741], [0.669878, 6.62908, 12.1494], [2.038793, 0.736178, 11.493818], [0.680972, 2.977955, 10.871648], [2.038793, 5.27573, 10.248648], [0.677971, 7.518646, 9.595498], [2.038793, 1.618462, 8.95722], [0.678055, 3.890804, 8.348818], [2.038793, 6.154208, 7.690765], [0.679763, 0.221371, 7.016182], [2.038793, 2.547387, 6.453452], [0.681423, 4.734184, 5.839651], [3.421018, 7.468627, 16.432459], [4.754009, 1.533582, 16.968015], [3.394446, 3.866662, 17.575682], [4.756609, 6.092425, 18.257921], [3.399947, 0.223099, 18.9181], [4.75696, 2.487458, 19.516563], [3.399345, 4.738042, 20.161204], [4.758859, 6.994877, 20.808579], [3.398708, 1.143331, 0.343245], [4.75712, 3.387538, 0.994586], [3.398472, 5.640726, 1.619465], [4.757757, 7.919401, 2.227367], [3.396523, 2.027755, 2.902425], [4.75707, 4.24593, 3.58486], [3.397731, 6.600297, 4.119891], [4.759587, 0.617408, 4.752217], [4.75217, 3.503907, 15.304716], [3.404179, 5.660301, 14.683911], [4.796517, 8.047226, 14.153291], [3.433597, 2.140418, 13.402599], [4.759997, 4.367844, 12.761208], [3.407708, 6.62908, 12.1494], [4.746977, 0.725933, 11.539995], [3.396614, 2.977955, 10.871648], [4.759745, 5.271156, 10.238547], [3.399615, 7.518646, 9.595498], [4.75812, 1.616635, 8.962496], [3.399532, 3.890804, 8.348818], [4.757955, 6.154475, 7.67915], [3.397823, 0.221371, 7.016182], [4.755863, 2.55105, 6.442514], [3.396163, 4.734184, 5.839651], [6.116289, 7.500457, 16.410113], [7.478569, 1.533582, 16.968015], [6.116289, 3.866807, 17.582072], [7.475969, 6.092425, 18.257921], [6.116289, 0.222176, 18.912279], [7.475618, 2.487458, 19.516563], [6.116289, 4.745189, 20.144926], [7.473719, 6.994877, 20.808579], [6.116289, 1.143422, 0.339785], [7.475458, 3.387538, 0.994586], [6.116289, 5.635337, 1.620416], [7.474821, 7.919401, 2.227367], [6.116289, 2.028779, 2.896223], [7.475508, 4.24593, 3.58486], [6.116289, 6.597124, 4.118944], [7.472991, 0.617408, 4.752217], [7.480408, 3.503907, 15.304716], [6.116289, 5.675698, 14.658417], [7.436062, 8.047226, 14.153291], [6.116289, 2.095383, 13.444465], [7.472581, 4.367844, 12.761208], [6.116289, 6.630699, 12.161984], [7.485601, 0.725933, 11.539995], [6.116289, 2.96302, 10.875807], [7.472834, 5.271156, 10.238547], [6.116289, 7.52338, 9.593842], [7.474458, 1.616635, 8.962496], [6.116289, 3.895309, 8.362197], [7.474623, 6.154475, 7.67915], [6.116289, 0.222913, 7.018455], [7.476715, 2.55105, 6.442514], [6.116289, 4.729601, 5.841592]]}}, {"cell": "Σ9(221) tilt boundary with one Ag", "site": "in place of one Ir, 0.1 Å from site 4, with like sites only 2.72 Å apart, 11 neighbours at 2.70–2.87 Å and the next at 3.73", "energy_from_the_grain_eV": -0.296, "k_mesh": [4, 4, 2], "energy_eV": -1142719.9932734703, "stress_GPa": [[1.0549, -0.0, -0.0], [-0.0, -0.5973, -0.0268], [-0.0, -0.0268, -1.0272]], "total_site_moment_bohr_magnetons": 0.0, "start_made_by": "relaxation in the learned potential PET-OMat", "start_angstrom": {"symbols": ["Ir", "Ir", "Ir", "Ir", "Ir", "Ir", "Ir", "Ir", "Ir", "Ir", "Ir", "Ir", "Ir", "Ir", "Ir", "Ir", "Ir", "Ir", "Ir", "Ir", "Ir", "Ir", "Ir", "Ir", "Ir", "Ir", "Ir", "Ir", "Ag", "Ir", "Ir", "Ir", "Ir", "Ir", "Ir", "Ir", "Ir", "Ir", "Ir", "Ir", "Ir", "Ir", "Ir", "Ir", "Ir", "Ir", "Ir", "Ir", "Ir", "Ir", "Ir", "Ir", "Ir", "Ir", "Ir", "Ir", "Ir", "Ir", "Ir", "Ir", "Ir", "Ir", "Ir", "Ir", "Ir", "Ir", "Ir", "Ir", "Ir", "Ir", "Ir", "Ir", "Ir", "Ir", "Ir", "Ir", "Ir", "Ir", "Ir", "Ir", "Ir", "Ir", "Ir", "Ir", "Ir", "Ir", "Ir", "Ir", "Ir", "Ir", "Ir", "Ir", "Ir", "Ir", "Ir", "Ir"], "cell": [[8.154992, 0.0, 0.0], [0.0, 8.154992, 0.0], [0.0, 0.0, 21.099792]], "positions": [[0.680159, 7.552545, 16.39246], [2.038793, 1.576596, 17.005486], [0.679629, 3.919543, 17.560099], [2.038793, 6.141852, 18.244085], [0.679826, 0.254968, 18.909056], [2.038793, 2.527747, 19.516452], [0.679763, 4.77766, 20.147883], [2.038793, 7.028838, 20.800111], [0.680155, 1.171305, 0.335056], [2.038793, 3.419149, 0.985613], [0.681449, 5.676515, 1.60842], [2.038793, 7.942991, 2.235219], [0.680394, 2.054839, 2.892973], [2.038793, 4.282005, 3.55803], [0.680385, 6.614224, 4.138282], [2.038793, 0.641625, 4.763237], [2.038793, 3.472707, 15.297022], [0.678367, 5.652708, 14.690174], [2.038793, 7.989548, 14.127232], [0.67899, 2.054411, 13.454528], [2.038793, 4.319818, 12.793729], [0.679458, 6.596581, 12.171251], [2.038793, 0.692448, 11.538712], [0.680483, 2.944521, 10.895849], [2.038793, 5.23244, 10.278024], [0.668446, 7.490981, 9.617707], [2.038793, 1.571111, 8.97374], [0.667886, 3.839625, 8.371524], [2.038793, 6.152651, 7.569086], [0.649635, 0.257995, 7.026531], [2.038793, 2.545761, 6.479663], [0.650458, 4.646409, 5.791262], [3.397427, 7.552545, 16.39246], [4.757431, 1.575939, 17.003409], [3.397957, 3.919543, 17.560099], [4.756985, 6.141021, 18.243151], [3.39776, 0.254968, 18.909056], [4.756834, 2.526696, 19.516041], [3.397824, 4.77766, 20.147883], [4.757463, 7.027336, 20.797258], [3.397431, 1.171305, 0.335056], [4.756047, 3.417617, 0.983857], [3.396137, 5.676515, 1.60842], [4.755502, 7.941978, 2.224644], [3.397193, 2.054839, 2.892973], [4.761455, 4.286089, 3.546509], [3.397202, 6.614224, 4.138282], [4.759179, 0.641332, 4.740184], [4.759929, 3.472508, 15.298578], [3.399219, 5.652708, 14.690174], [4.756596, 7.992643, 14.132989], [3.398597, 2.054411, 13.454528], [4.756712, 4.327833, 12.783585], [3.398129, 6.596581, 12.171251], [4.753885, 0.688458, 11.541575], [3.397104, 2.944521, 10.895849], [4.742577, 5.244131, 10.245909], [3.40914, 7.490981, 9.617707], [4.757227, 1.590024, 8.985489], [3.4097, 3.839625, 8.371524], [4.801809, 6.113496, 7.696093], [3.427951, 0.257995, 7.026531], [4.769523, 2.517868, 6.473822], [3.427128, 4.646409, 5.791262], [6.116289, 7.55086, 16.391885], [7.475147, 1.575939, 17.003409], [6.116289, 3.919441, 17.561305], [7.475594, 6.141021, 18.243151], [6.116289, 0.254193, 18.909025], [7.475745, 2.526696, 19.516041], [6.116289, 4.777476, 20.148587], [7.475116, 7.027336, 20.797258], [6.116289, 1.170736, 0.334102], [7.476532, 3.417617, 0.983857], [6.116289, 5.671684, 1.614624], [7.477076, 7.941978, 2.224644], [6.116289, 2.057379, 2.890567], [7.471123, 4.286089, 3.546509], [6.116289, 6.614586, 4.130619], [7.473399, 0.641332, 4.740184], [7.472649, 3.472508, 15.298578], [6.116289, 5.651814, 14.682615], [7.475983, 7.992643, 14.132989], [6.116289, 2.051276, 13.431931], [7.475867, 4.327833, 12.783585], [6.116289, 6.597171, 12.172157], [7.478694, 0.688458, 11.541575], [6.116289, 2.945234, 10.898733], [7.490001, 5.244131, 10.245909], [6.116289, 7.501062, 9.59539], [7.475352, 1.590024, 8.985489], [6.116289, 3.860761, 8.370059], [7.430769, 6.113496, 7.696093], [6.116289, 0.17178, 6.997209], [7.463055, 2.517868, 6.473822], [6.116289, 4.690218, 5.831609]]}, "relaxed_by_dft_angstrom": {"symbols": ["Ir", "Ir", "Ir", "Ir", "Ir", "Ir", "Ir", "Ir", "Ir", "Ir", "Ir", "Ir", "Ir", "Ir", "Ir", "Ir", "Ir", "Ir", "Ir", "Ir", "Ir", "Ir", "Ir", "Ir", "Ir", "Ir", "Ir", "Ir", "Ag", "Ir", "Ir", "Ir", "Ir", "Ir", "Ir", "Ir", "Ir", "Ir", "Ir", "Ir", "Ir", "Ir", "Ir", "Ir", "Ir", "Ir", "Ir", "Ir", "Ir", "Ir", "Ir", "Ir", "Ir", "Ir", "Ir", "Ir", "Ir", "Ir", "Ir", "Ir", "Ir", "Ir", "Ir", "Ir", "Ir", "Ir", "Ir", "Ir", "Ir", "Ir", "Ir", "Ir", "Ir", "Ir", "Ir", "Ir", "Ir", "Ir", "Ir", "Ir", "Ir", "Ir", "Ir", "Ir", "Ir", "Ir", "Ir", "Ir", "Ir", "Ir", "Ir", "Ir", "Ir", "Ir", "Ir", "Ir"], "cell": [[8.154992, 0.0, 0.0], [0.0, 8.154992, 0.0], [0.0, 0.0, 21.099792]], "positions": [[0.680271, 7.554858, 16.392443], [2.038793, 1.577239, 17.009878], [0.677939, 3.922718, 17.555037], [2.038793, 6.139442, 18.242253], [0.68129, 0.251859, 18.910291], [2.038793, 2.529644, 19.517617], [0.67927, 4.775773, 20.148481], [2.038793, 7.025047, 20.801569], [0.680096, 1.170671, 0.333355], [2.038793, 3.417062, 0.987869], [0.681681, 5.672903, 1.610819], [2.038793, 7.946698, 2.231762], [0.679216, 2.050432, 2.897214], [2.038793, 4.274011, 3.568911], [0.677489, 6.608506, 4.129029], [2.038793, 0.632779, 4.760162], [2.038793, 3.468944, 15.296263], [0.677797, 5.649258, 14.693215], [2.038793, 7.980611, 14.121094], [0.67743, 2.051962, 13.456718], [2.038793, 4.316947, 12.800532], [0.681234, 6.597559, 12.170042], [2.038793, 0.696319, 11.540875], [0.682009, 2.945964, 10.892465], [2.038793, 5.231286, 10.284279], [0.669419, 7.49072, 9.612116], [2.038793, 1.571676, 8.97262], [0.670428, 3.844257, 8.368898], [2.038793, 6.159068, 7.573029], [0.654279, 0.26629, 7.021517], [2.038793, 2.550007, 6.465969], [0.650217, 4.662083, 5.801277], [3.397315, 7.554858, 16.392443], [4.756276, 1.576499, 17.007482], [3.399647, 3.922718, 17.555037], [4.756335, 6.138808, 18.241648], [3.396296, 0.251859, 18.910291], [4.756239, 2.526303, 19.517152], [3.398316, 4.775773, 20.148481], [4.758003, 7.023674, 20.798483], [3.39749, 1.170671, 0.333355], [4.755369, 3.414732, 0.985922], [3.395905, 5.672903, 1.610819], [4.756904, 7.944716, 2.221347], [3.39837, 2.050432, 2.897214], [4.75603, 4.280916, 3.554513], [3.400097, 6.608506, 4.129029], [4.756341, 0.634334, 4.743849], [4.762356, 3.469031, 15.297288], [3.39979, 5.649258, 14.693215], [4.755901, 7.990997, 14.133304], [3.400156, 2.051962, 13.456718], [4.756347, 4.326438, 12.782682], [3.396352, 6.597559, 12.170042], [4.754251, 0.689592, 11.543287], [3.395577, 2.945964, 10.892465], [4.745341, 5.24584, 10.245056], [3.408167, 7.49072, 9.612116], [4.757893, 1.593697, 8.989326], [3.407158, 3.844257, 8.368898], [4.808244, 6.119492, 7.691234], [3.423307, 0.26629, 7.021517], [4.767385, 2.519502, 6.473934], [3.427369, 4.662083, 5.801277], [6.116289, 7.550944, 16.392492], [7.476302, 1.576499, 17.007482], [6.116289, 3.920742, 17.559338], [7.476243, 6.138808, 18.241648], [6.116289, 0.250979, 18.910077], [7.47634, 2.526303, 19.517152], [6.116289, 4.776763, 20.149436], [7.474575, 7.023674, 20.798483], [6.116289, 1.17192, 0.331482], [7.477209, 3.414732, 0.985922], [6.116289, 5.664622, 1.619595], [7.475674, 7.944716, 2.221347], [6.116289, 2.05418, 2.893822], [7.476549, 4.280916, 3.554513], [6.116289, 6.617826, 4.127638], [7.476237, 0.634334, 4.743849], [7.470222, 3.469031, 15.297288], [6.116289, 5.65122, 14.680394], [7.476677, 7.990997, 14.133304], [6.116289, 2.048128, 13.433161], [7.476231, 4.326438, 12.782682], [6.116289, 6.595888, 12.169338], [7.478327, 0.689592, 11.543287], [6.116289, 2.9523, 10.896423], [7.487237, 5.24584, 10.245056], [6.116289, 7.509592, 9.593229], [7.474685, 1.593697, 8.989326], [6.116289, 3.863265, 8.362055], [7.424335, 6.119492, 7.691234], [6.116289, 0.174778, 6.996779], [7.465193, 2.519502, 6.473934], [6.116289, 4.701858, 5.829369]]}}, {"cell": "clean Σ5(100) twist boundary", "k_mesh": [4, 4, 2], "energy_eV": -1194859.4701847893, "stress_GPa": [[1.1588, 0.0, -0.0], [0.0, 1.1588, -0.0], [-0.0, -0.0, -0.0754]], "total_site_moment_bohr_magnetons": 0.0, "start_made_by": "relaxation in the learned potential PET-OMat", "start_angstrom": {"symbols": ["Ir", "Ir", "Ir", "Ir", "Ir", "Ir", "Ir", "Ir", "Ir", "Ir", "Ir", "Ir", "Ir", "Ir", "Ir", "Ir", "Ir", "Ir", "Ir", "Ir", "Ir", "Ir", "Ir", "Ir", "Ir", "Ir", "Ir", "Ir", "Ir", "Ir", "Ir", "Ir", "Ir", "Ir", "Ir", "Ir", "Ir", "Ir", "Ir", "Ir", "Ir", "Ir", "Ir", "Ir", "Ir", "Ir", "Ir", "Ir", "Ir", "Ir", "Ir", "Ir", "Ir", "Ir", "Ir", "Ir", "Ir", "Ir", "Ir", "Ir", "Ir", "Ir", "Ir", "Ir", "Ir", "Ir", "Ir", "Ir", "Ir", "Ir", "Ir", "Ir", "Ir", "Ir", "Ir", "Ir", "Ir", "Ir", "Ir", "Ir", "Ir", "Ir", "Ir", "Ir", "Ir", "Ir", "Ir", "Ir", "Ir", "Ir", "Ir", "Ir", "Ir", "Ir", "Ir", "Ir", "Ir", "Ir", "Ir", "Ir"], "cell": [[8.154992, -2.718331, 0.0], [2.718331, 8.154992, 0.0], [0.0, 0.0, 19.742347]], "positions": [[7.869283, 2.595822, 15.988412], [2.447901, 2.577723, 15.988412], [2.449311, 5.312743, 15.67118], [10.605713, 5.329432, 15.988412], [7.902661, -0.125328, 15.988412], [9.24627, 3.935602, 17.812352], [3.807344, 3.971553, 17.812352], [6.508831, 1.234114, 17.812352], [1.090146, 1.235247, 17.849702], [9.263113, 1.236379, 17.812352], [10.581943, 5.308382, 0.010557], [7.881611, -0.101558, 0.010557], [7.890333, 2.572052, 0.010557], [2.471671, 2.598773, 0.010557], [2.449311, 5.312743, 0.010557], [1.090146, 1.235247, 1.913758], [9.263113, 1.236379, 1.951109], [9.24627, 3.935602, 1.951109], [3.807344, 3.971553, 1.951109], [6.508831, 1.234114, 1.951109], [2.447901, 2.577723, 3.775049], [2.449311, 5.312743, 4.09228], [5.169051, 2.611102, 3.775049], [7.902661, -0.125328, 3.775049], [7.869283, 2.595822, 3.775049], [8.715669, 2.313693, 13.646222], [2.73003, 3.424109, 13.646222], [10.323584, 4.483046, 13.646222], [7.056275, 0.1568, 13.646222], [1.090146, 1.235247, 13.963454], [2.449311, 5.312743, 11.784931], [4.635667, 3.695446, 11.822282], [6.784939, 2.062438, 11.822282], [8.987006, 0.408056, 11.822282], [8.417947, 4.211709, 11.822282], [7.087378, 0.163186, 9.88173], [1.090146, 1.235247, 9.88173], [8.684567, 2.307308, 9.88173], [2.736415, 3.393007, 9.88173], [10.317198, 4.514148, 9.88173], [8.987006, 0.408056, 7.941179], [2.981285, 1.493379, 7.941179], [2.449311, 5.312743, 7.978529], [4.635667, 3.695446, 7.941179], [6.784939, 2.062438, 7.941179], [2.73003, 3.424109, 6.117239], [10.323584, 4.483046, 6.117239], [7.056275, 0.1568, 6.117239], [1.090146, 1.235247, 5.800007], [8.715669, 2.313693, 6.117239], [2.432621, -0.122508, 15.988412], [7.884562, 5.296053, 15.988412], [5.167641, -0.123918, 15.67118], [5.169051, 2.611102, 15.988412], [5.184331, 5.311333, 15.988412], [3.809609, 1.217271, 17.812352], [6.525674, -1.465108, 17.812352], [3.7905, 6.670776, 17.812352], [6.526807, 3.953578, 17.849702], [6.544783, 6.673041, 17.812352], [5.145281, 2.590051, 0.010557], [5.163281, 5.335103, 0.010557], [2.453672, -0.146278, 0.010557], [7.908332, 5.317104, 0.010557], [5.167641, -0.123918, 0.010557], [6.526807, 3.953578, 1.913758], [6.544783, 6.673041, 1.951109], [3.809609, 1.217271, 1.951109], [6.525674, -1.465108, 1.951109], [3.7905, 6.670776, 1.951109], [7.884562, 5.296053, 3.775049], [5.167641, -0.123918, 4.09228], [10.605713, 5.329432, 3.775049], [5.184331, 5.311333, 3.775049], [2.432621, -0.122508, 3.775049], [3.279008, -0.404637, 13.646222], [8.166691, 6.14244, 13.646222], [4.886923, 1.764716, 13.646222], [4.337945, 5.593462, 13.646222], [6.526807, 3.953578, 13.963454], [5.167641, -0.123918, 11.784931], [7.353997, -1.741215, 11.822282], [4.066608, 7.499099, 11.822282], [6.268675, 5.844717, 11.822282], [2.981285, 1.493379, 11.822282], [4.369047, 5.599847, 9.88173], [6.526807, 3.953578, 9.88173], [3.247905, -0.411023, 9.88173], [8.173077, 6.111337, 9.88173], [4.880537, 1.795818, 9.88173], [6.268675, 5.844717, 7.941179], [8.417947, 4.211709, 7.941179], [5.167641, -0.123918, 7.978529], [7.353997, -1.741215, 7.941179], [4.066608, 7.499099, 7.941179], [8.166691, 6.14244, 6.117239], [4.886923, 1.764716, 6.117239], [4.337945, 5.593462, 6.117239], [6.526807, 3.953578, 5.800007], [3.279008, -0.404637, 6.117239]]}, "relaxed_by_dft_angstrom": {"symbols": ["Ir", "Ir", "Ir", "Ir", "Ir", "Ir", "Ir", "Ir", "Ir", "Ir", "Ir", "Ir", "Ir", "Ir", "Ir", "Ir", "Ir", "Ir", "Ir", "Ir", "Ir", "Ir", "Ir", "Ir", "Ir", "Ir", "Ir", "Ir", "Ir", "Ir", "Ir", "Ir", "Ir", "Ir", "Ir", "Ir", "Ir", "Ir", "Ir", "Ir", "Ir", "Ir", "Ir", "Ir", "Ir", "Ir", "Ir", "Ir", "Ir", "Ir", "Ir", "Ir", "Ir", "Ir", "Ir", "Ir", "Ir", "Ir", "Ir", "Ir", "Ir", "Ir", "Ir", "Ir", "Ir", "Ir", "Ir", "Ir", "Ir", "Ir", "Ir", "Ir", "Ir", "Ir", "Ir", "Ir", "Ir", "Ir", "Ir", "Ir", "Ir", "Ir", "Ir", "Ir", "Ir", "Ir", "Ir", "Ir", "Ir", "Ir", "Ir", "Ir", "Ir", "Ir", "Ir", "Ir", "Ir", "Ir", "Ir", "Ir"], "cell": [[8.154992, -2.718331, 0.0], [2.718331, 8.154992, 0.0], [0.0, 0.0, 19.742347]], "positions": [[7.865153, 2.603709, 15.983726], [2.440014, 2.573593, 15.983726], [2.449311, 5.312743, 15.682297], [10.6136, 5.333562, 15.983726], [7.906791, -0.133215, 15.983726], [9.245065, 3.939714, 17.816156], [3.808549, 3.967441, 17.816156], [6.512943, 1.235319, 17.816156], [1.090145, 1.235247, 17.852716], [9.259001, 1.235174, 17.816156], [10.582597, 5.306765, 0.010557], [7.879994, -0.102212, 0.010557], [7.89195, 2.572706, 0.010557], [2.471017, 2.60039, 0.010557], [2.449311, 5.312743, 0.010557], [1.090145, 1.235247, 1.910745], [9.259001, 1.235174, 1.947305], [9.245065, 3.939714, 1.947305], [3.808549, 3.967441, 1.947305], [6.512943, 1.235319, 1.947305], [2.440014, 2.573593, 3.779735], [2.449311, 5.312743, 4.081163], [5.176938, 2.615231, 3.779735], [7.906791, -0.133215, 3.779735], [7.865153, 2.603709, 3.779735], [8.723705, 2.317525, 13.650908], [2.726198, 3.432145, 13.650908], [10.327416, 4.47501, 13.650908], [7.04824, 0.152968, 13.650908], [1.090145, 1.235247, 13.952337], [2.449311, 5.312743, 11.781919], [4.632236, 3.692879, 11.818478], [6.787506, 2.059006, 11.818478], [8.984439, 0.411487, 11.818478], [8.421378, 4.214276, 11.818478], [7.088279, 0.161693, 9.88173], [1.090145, 1.235247, 9.88173], [8.683665, 2.308801, 9.88173], [2.734922, 3.392105, 9.88173], [10.318692, 4.51505, 9.88173], [8.984439, 0.411487, 7.944983], [2.984717, 1.495946, 7.944983], [2.449311, 5.312743, 7.981542], [4.632236, 3.692879, 7.944983], [6.787506, 2.059006, 7.944983], [2.726198, 3.432145, 6.112553], [10.327416, 4.47501, 6.112553], [7.04824, 0.152968, 6.112553], [1.090145, 1.235247, 5.811124], [8.723705, 2.317525, 6.112553], [2.428492, -0.114621, 15.983726], [7.876675, 5.291924, 15.983726], [5.167641, -0.123918, 15.682297], [5.176938, 2.615231, 15.983726], [5.188461, 5.303446, 15.983726], [3.808404, 1.221383, 17.816156], [6.526879, -1.46922, 17.816156], [3.794613, 6.671981, 17.816156], [6.526807, 3.953578, 17.852716], [6.540671, 6.671836, 17.816156], [5.145935, 2.588434, 0.010557], [5.161664, 5.334449, 0.010557], [2.455289, -0.145625, 0.010557], [7.907679, 5.318721, 0.010557], [5.167641, -0.123918, 0.010557], [6.526807, 3.953578, 1.910745], [6.540671, 6.671836, 1.947305], [3.808404, 1.221383, 1.947305], [6.526879, -1.46922, 1.947305], [3.794613, 6.671981, 1.947305], [7.876675, 5.291924, 3.779735], [5.167641, -0.123918, 4.081163], [10.6136, 5.333562, 3.779735], [5.188461, 5.303446, 3.779735], [2.428492, -0.114621, 3.779735], [3.287043, -0.400805, 13.650908], [8.162859, 6.150475, 13.650908], [4.890755, 1.75668, 13.650908], [4.329909, 5.58963, 13.650908], [6.526807, 3.953578, 13.952337], [5.167641, -0.123918, 11.781919], [7.350566, -1.743783, 11.818478], [4.069175, 7.495668, 11.818478], [6.266108, 5.848149, 11.818478], [2.984717, 1.495946, 11.818478], [4.369949, 5.598354, 9.88173], [6.526807, 3.953578, 9.88173], [3.247004, -0.40953, 9.88173], [8.171584, 6.110436, 9.88173], [4.88203, 1.796719, 9.88173], [6.266108, 5.848149, 7.944983], [8.421378, 4.214276, 7.944983], [5.167641, -0.123918, 7.981542], [7.350566, -1.743783, 7.944983], [4.069175, 7.495668, 7.944983], [8.162859, 6.150475, 6.112553], [4.890755, 1.75668, 6.112553], [4.329909, 5.58963, 6.112553], [6.526807, 3.953578, 5.811124], [3.287043, -0.400805, 6.112553]]}}, {"cell": "Σ5(100) twist boundary with one Ag", "site": "in place of one Ir, 0.0 Å from site 2, 12 neighbours at 2.80–2.90 Å and the next at 3.84", "energy_from_the_grain_eV": -0.84, "k_mesh": [4, 4, 2], "energy_eV": -1190513.9774691742, "stress_GPa": [[0.531, 0.0, -0.0], [0.0, 0.531, -0.0], [-0.0, -0.0, -0.6752]], "total_site_moment_bohr_magnetons": 0.0, "start_made_by": "relaxation in the learned potential PET-OMat", "start_angstrom": {"symbols": ["Ir", "Ir", "Ir", "Ir", "Ir", "Ir", "Ir", "Ir", "Ir", "Ir", "Ir", "Ir", "Ir", "Ir", "Ir", "Ir", "Ir", "Ir", "Ir", "Ir", "Ir", "Ir", "Ir", "Ir", "Ir", "Ir", "Ir", "Ir", "Ir", "Ir", "Ir", "Ir", "Ir", "Ir", "Ir", "Ir", "Ir", "Ir", "Ir", "Ir", "Ir", "Ir", "Ir", "Ir", "Ir", "Ir", "Ir", "Ir", "Ag", "Ir", "Ir", "Ir", "Ir", "Ir", "Ir", "Ir", "Ir", "Ir", "Ir", "Ir", "Ir", "Ir", "Ir", "Ir", "Ir", "Ir", "Ir", "Ir", "Ir", "Ir", "Ir", "Ir", "Ir", "Ir", "Ir", "Ir", "Ir", "Ir", "Ir", "Ir", "Ir", "Ir", "Ir", "Ir", "Ir", "Ir", "Ir", "Ir", "Ir", "Ir", "Ir", "Ir", "Ir", "Ir", "Ir", "Ir", "Ir", "Ir", "Ir", "Ir"], "cell": [[8.154992, -2.718331, 0.0], [2.718331, 8.154992, 0.0], [0.0, 0.0, 19.742347]], "positions": [[7.866467, 2.607416, 15.988624], [2.440639, 2.575825, 15.987798], [2.450028, 5.316212, 15.68717], [10.61441, 5.338268, 15.987798], [7.908745, -0.129839, 15.987798], [9.247426, 3.94294, 17.818186], [3.807623, 3.971152, 17.818186], [6.513418, 1.237144, 17.818186], [1.090863, 1.238716, 17.856063], [9.2591, 1.23754, 17.820231], [10.583947, 5.313298, 0.015215], [7.883776, -0.099376, 0.015215], [7.89655, 2.580594, 0.011442], [2.471102, 2.600794, 0.015215], [2.450028, 5.316212, 0.00814], [1.090863, 1.238716, 1.942812], [9.260929, 1.243855, 1.950758], [9.23708, 3.94144, 1.938132], [3.817969, 3.972652, 1.938132], [6.511918, 1.24749, 1.938132], [2.457834, 2.60376, 3.757244], [2.450028, 5.316212, 4.08953], [5.182852, 2.616967, 3.783772], [7.88081, -0.112644, 3.757244], [7.867603, 2.612375, 3.783772], [8.724866, 2.31891, 13.658349], [2.727153, 3.436105, 13.657639], [10.327896, 4.477988, 13.657639], [7.048467, 0.156674, 13.657639], [1.090863, 1.238716, 13.955308], [2.450028, 5.316212, 11.79065], [4.631392, 3.700706, 11.827116], [6.783865, 2.060913, 11.827116], [8.985072, 0.415131, 11.826474], [8.423656, 4.213386, 11.827116], [7.093411, 0.164679, 9.889493], [1.090863, 1.238716, 9.877275], [8.683903, 2.318593, 9.896313], [2.735156, 3.391159, 9.889493], [10.319892, 4.522934, 9.889493], [8.984386, 0.430725, 7.96768], [3.001204, 1.500186, 7.96768], [2.450028, 5.316212, 7.992231], [4.633652, 3.697426, 7.958667], [6.787146, 2.063173, 7.958667], [2.758305, 3.455582, 6.105952], [10.296743, 4.45851, 6.105952], [7.028989, 0.187826, 6.105952], [1.090863, 1.238716, 5.798435], [8.721046, 2.311909, 6.125065], [2.427973, -0.111059, 15.987798], [7.877153, 5.295989, 15.988624], [5.168359, -0.12045, 15.68717], [5.177894, 2.618103, 15.988624], [5.188581, 5.306676, 15.988624], [3.808019, 1.22547, 17.820231], [6.528698, -1.466369, 17.820231], [3.795948, 6.676551, 17.820231], [6.527524, 3.957046, 17.852436], [6.54163, 6.676949, 17.818186], [5.151072, 2.58802, 0.011442], [5.158498, 5.333497, 0.011442], [2.452941, -0.141523, 0.015215], [7.903976, 5.326072, 0.011442], [5.168359, -0.12045, 0.00814], [6.527524, 3.957046, 1.909997], [6.54313, 6.666602, 1.938132], [3.814334, 1.223641, 1.950758], [6.522383, -1.464541, 1.950758], [3.794119, 6.670237, 1.950758], [7.872195, 5.297125, 3.783772], [5.168359, -0.12045, 4.08953], [10.597214, 5.310332, 3.757244], [5.187446, 5.301718, 3.783772], [2.455908, -0.128254, 3.757244], [3.288251, -0.397573, 13.657639], [8.165659, 6.154387, 13.658349], [4.889389, 1.759705, 13.658349], [4.330183, 5.595182, 13.658349], [6.527524, 3.957046, 13.958979], [5.168359, -0.12045, 11.79065], [7.351109, -1.740399, 11.826474], [4.069976, 7.498962, 11.826474], [6.271183, 5.853178, 11.827116], [2.98561, 1.499499, 11.826474], [4.371145, 5.595499, 9.896313], [6.527524, 3.957046, 9.899502], [3.243307, -0.405579, 9.889493], [8.165978, 6.113426, 9.896313], [4.88907, 1.800667, 9.896313], [6.267903, 5.850918, 7.958667], [8.421396, 4.216667, 7.958667], [5.168359, -0.12045, 7.992231], [7.335514, -1.741085, 7.96768], [4.070662, 7.483367, 7.96768], [8.172661, 6.150567, 6.125065], [4.882387, 1.763525, 6.125065], [4.334002, 5.602184, 6.125065], [6.527524, 3.957046, 5.812674], [3.307729, -0.428726, 6.105952]]}, "relaxed_by_dft_angstrom": {"symbols": ["Ir", "Ir", "Ir", "Ir", "Ir", "Ir", "Ir", "Ir", "Ir", "Ir", "Ir", "Ir", "Ir", "Ir", "Ir", "Ir", "Ir", "Ir", "Ir", "Ir", "Ir", "Ir", "Ir", "Ir", "Ir", "Ir", "Ir", "Ir", "Ir", "Ir", "Ir", "Ir", "Ir", "Ir", "Ir", "Ir", "Ir", "Ir", "Ir", "Ir", "Ir", "Ir", "Ir", "Ir", "Ir", "Ir", "Ir", "Ir", "Ag", "Ir", "Ir", "Ir", "Ir", "Ir", "Ir", "Ir", "Ir", "Ir", "Ir", "Ir", "Ir", "Ir", "Ir", "Ir", "Ir", "Ir", "Ir", "Ir", "Ir", "Ir", "Ir", "Ir", "Ir", "Ir", "Ir", "Ir", "Ir", "Ir", "Ir", "Ir", "Ir", "Ir", "Ir", "Ir", "Ir", "Ir", "Ir", "Ir", "Ir", "Ir", "Ir", "Ir", "Ir", "Ir", "Ir", "Ir", "Ir", "Ir", "Ir", "Ir"], "cell": [[8.154992, -2.718331, 0.0], [2.718331, 8.154992, 0.0], [0.0, 0.0, 19.742347]], "positions": [[7.867192, 2.606743, 15.989752], [2.441116, 2.57603, 15.987569], [2.450028, 5.316212, 15.687078], [10.613932, 5.338063, 15.987569], [7.908541, -0.129362, 15.987569], [9.248052, 3.943726, 17.817832], [3.806996, 3.970366, 17.817832], [6.514204, 1.236518, 17.817832], [1.090863, 1.238716, 17.856814], [9.259443, 1.23813, 17.820066], [10.583414, 5.312548, 0.013357], [7.883026, -0.098844, 0.013357], [7.89373, 2.580442, 0.012325], [2.471634, 2.601544, 0.013357], [2.450028, 5.316212, 0.008259], [1.090863, 1.238716, 1.935353], [9.261462, 1.243956, 1.949952], [9.239433, 3.943133, 1.94173], [3.815616, 3.970959, 1.94173], [6.513611, 1.245138, 1.94173], [2.460071, 2.603297, 3.758225], [2.450028, 5.316212, 4.085828], [5.17951, 2.617088, 3.786034], [7.881273, -0.110407, 3.758225], [7.867483, 2.609032, 3.786034], [8.724904, 2.320761, 13.65808], [2.727659, 3.436527, 13.657197], [10.32739, 4.477565, 13.657197], [7.048043, 0.15718, 13.657197], [1.090863, 1.238716, 13.954892], [2.450028, 5.316212, 11.788896], [4.632796, 3.700487, 11.82691], [6.784083, 2.062318, 11.82691], [8.983525, 0.416053, 11.826313], [8.422253, 4.213605, 11.82691], [7.093331, 0.164526, 9.889306], [1.090863, 1.238716, 9.885497], [8.683999, 2.319984, 9.893351], [2.735004, 3.39124, 9.889306], [10.320044, 4.522853, 9.889306], [8.986624, 0.430038, 7.969998], [3.000516, 1.497946, 7.969998], [2.450028, 5.316212, 7.988883], [4.629436, 3.700724, 7.958706], [6.783846, 2.058958, 7.958706], [2.76556, 3.459477, 6.098083], [10.289488, 4.454615, 6.098083], [7.025093, 0.195082, 6.098083], [1.090863, 1.238716, 5.805101], [8.718805, 2.310145, 6.127321], [2.428177, -0.111538, 15.987569], [7.877827, 5.296714, 15.989752], [5.168359, -0.12045, 15.687078], [5.177221, 2.617378, 15.989752], [5.187856, 5.307349, 15.989752], [3.808608, 1.225127, 17.820066], [6.528109, -1.466027, 17.820066], [3.795605, 6.675962, 17.820066], [6.527524, 3.957046, 17.852531], [6.540844, 6.677574, 17.817832], [5.15092, 2.59084, 0.012325], [5.161318, 5.33365, 0.012325], [2.453691, -0.142056, 0.013357], [7.904128, 5.323252, 0.012325], [5.168359, -0.12045, 0.008259], [6.527524, 3.957046, 1.914256], [6.541437, 6.668955, 1.94173], [3.814434, 1.223109, 1.949952], [6.522284, -1.464009, 1.949952], [3.793587, 6.670137, 1.949952], [7.875539, 5.297005, 3.786034], [5.168359, -0.12045, 4.085828], [10.594978, 5.310795, 3.758225], [5.187566, 5.305061, 3.786034], [2.455444, -0.130492, 3.758225], [3.288674, -0.39808, 13.657197], [8.163809, 6.154426, 13.65808], [4.891239, 1.759667, 13.65808], [4.330145, 5.593331, 13.65808], [6.527524, 3.957046, 13.961998], [5.168359, -0.12045, 11.788896], [7.350186, -1.741945, 11.826313], [4.071523, 7.498039, 11.826313], [6.270965, 5.851775, 11.82691], [2.986531, 1.501045, 11.826313], [4.37105, 5.594108, 9.893351], [6.527524, 3.957046, 9.901375], [3.243387, -0.405426, 9.889306], [8.164586, 6.113521, 9.893351], [4.890462, 1.800572, 9.893351], [6.271202, 5.855135, 7.958706], [8.425613, 4.213368, 7.958706], [5.168359, -0.12045, 7.988883], [7.336201, -1.738846, 7.969998], [4.068424, 7.484054, 7.969998], [8.174425, 6.148327, 6.127321], [4.880623, 1.765765, 6.127321], [4.336243, 5.603947, 6.127321], [6.527524, 3.957046, 5.821396], [3.311624, -0.435982, 6.098083]]}}, {"cell": "Σ5(100) twist boundary with one Ag", "site": "in place of one Ir, 0.1 Å from site 1, with like sites only 2.50 Å apart, 10 neighbours at 2.54–2.84 Å and the next at 3.35", "energy_from_the_grain_eV": -0.389, "k_mesh": [4, 4, 2], "energy_eV": -1190513.5265736696, "stress_GPa": [[0.52, 0.0451, 0.1423], [0.0451, 0.7345, -0.379], [0.1423, -0.379, -0.6413]], "total_site_moment_bohr_magnetons": 0.0, "start_made_by": "relaxation in the learned potential PET-OMat", "start_angstrom": {"symbols": ["Ir", "Ir", "Ir", "Ir", "Ir", "Ir", "Ir", "Ir", "Ir", "Ir", "Ir", "Ir", "Ir", "Ir", "Ir", "Ir", "Ir", "Ir", "Ir", "Ir", "Ir", "Ir", "Ir", "Ir", "Ir", "Ir", "Ir", "Ir", "Ir", "Ir", "Ir", "Ir", "Ir", "Ir", "Ir", "Ir", "Ir", "Ir", "Ir", "Ir", "Ir", "Ir", "Ir", "Ir", "Ir", "Ir", "Ir", "Ag", "Ir", "Ir", "Ir", "Ir", "Ir", "Ir", "Ir", "Ir", "Ir", "Ir", "Ir", "Ir", "Ir", "Ir", "Ir", "Ir", "Ir", "Ir", "Ir", "Ir", "Ir", "Ir", "Ir", "Ir", "Ir", "Ir", "Ir", "Ir", "Ir", "Ir", "Ir", "Ir", "Ir", "Ir", "Ir", "Ir", "Ir", "Ir", "Ir", "Ir", "Ir", "Ir", "Ir", "Ir", "Ir", "Ir", "Ir", "Ir", "Ir", "Ir", "Ir", "Ir"], "cell": [[8.154992, -2.718331, 0.0], [2.718331, 8.154992, 0.0], [0.0, 0.0, 19.742347]], "positions": [[7.870378, 2.593415, 15.989468], [2.445706, 2.565969, 15.985067], [2.454016, 5.310919, 15.687131], [10.621706, 5.325995, 15.992935], [7.913165, -0.143129, 15.988625], [9.254739, 3.929196, 17.818997], [3.814343, 3.958292, 17.81743], [6.518513, 1.225063, 17.820479], [1.098914, 1.225021, 17.857351], [9.264027, 1.226135, 17.818324], [10.5897, 5.29138, 0.010389], [7.88792, -0.113171, 0.010762], [7.900755, 2.561477, 0.014869], [2.481284, 2.591617, 0.008455], [2.459122, 5.299047, 0.013011], [1.110845, 1.211035, 1.888518], [9.277709, 1.23002, 1.942668], [9.254193, 3.926117, 1.956361], [3.820704, 3.952931, 1.953529], [6.516272, 1.220087, 1.956701], [2.444237, 2.555536, 3.79467], [2.467057, 5.307526, 4.075221], [5.1914, 2.593251, 3.788301], [7.953098, -0.171516, 3.703726], [7.88105, 2.568693, 3.79432], [8.719556, 2.33189, 13.654162], [2.717468, 3.446854, 13.657565], [10.319053, 4.49084, 13.65802], [7.042424, 0.170761, 13.663185], [1.086737, 1.244506, 13.957905], [2.439016, 5.340833, 11.786399], [4.61265, 3.707472, 11.821914], [6.780281, 2.077463, 11.829736], [8.977259, 0.428852, 11.826988], [8.412741, 4.232024, 11.831607], [7.078637, 0.181033, 9.869473], [1.076903, 1.257786, 9.891121], [8.670649, 2.325323, 9.89106], [2.725874, 3.41096, 9.890214], [10.316926, 4.530794, 9.900788], [8.991085, 0.445225, 7.985431], [2.965553, 1.510439, 7.947055], [2.449333, 5.345352, 8.000276], [4.616083, 3.713889, 7.958343], [6.773092, 2.114843, 7.983751], [2.695161, 3.460845, 6.127813], [10.324183, 4.510637, 6.129349], [7.032779, 0.209807, 6.035053], [1.125122, 1.204538, 5.831565], [8.751545, 2.379168, 6.122995], [2.435091, -0.123672, 15.990243], [7.885817, 5.282708, 15.984356], [5.172658, -0.125516, 15.689773], [5.183115, 2.6085, 15.990602], [5.197272, 5.294065, 15.984502], [3.816579, 1.211582, 17.818809], [6.533515, -1.479876, 17.821154], [3.805462, 6.659609, 17.817709], [6.533596, 3.942254, 17.855976], [6.548545, 6.658704, 17.816391], [5.155514, 2.578067, 0.014625], [5.172337, 5.32084, 0.01633], [2.463901, -0.159441, 0.011669], [7.913644, 5.302496, 0.009789], [5.173643, -0.138486, 0.00967], [6.540028, 3.933078, 1.923849], [6.544599, 6.651219, 1.946359], [3.815946, 1.213796, 1.946929], [6.526715, -1.49136, 1.942621], [3.799503, 6.654868, 1.951191], [7.88416, 5.281679, 3.789703], [5.151668, -0.151767, 4.004305], [10.622584, 5.336259, 3.784698], [5.194749, 5.287139, 3.787383], [2.431076, -0.13204, 3.773376], [3.2836, -0.382839, 13.656517], [8.156227, 6.168827, 13.65949], [4.883736, 1.774949, 13.655758], [4.323305, 5.603723, 13.661262], [6.527837, 3.964148, 13.95675], [5.161238, -0.103874, 11.792604], [7.34398, -1.725194, 11.83041], [4.07166, 7.514778, 11.827084], [6.260691, 5.857012, 11.826314], [2.976472, 1.512058, 11.829824], [4.365601, 5.617646, 9.899165], [6.516981, 3.981634, 9.896274], [3.24027, -0.389351, 9.891547], [8.170056, 6.138033, 9.892848], [4.87859, 1.815665, 9.886874], [6.258821, 5.868376, 7.958317], [8.419227, 4.240684, 7.962599], [5.144015, -0.102658, 8.007929], [7.344851, -1.744749, 7.975829], [4.069487, 7.520037, 7.948405], [8.125891, 6.143103, 6.12661], [4.837332, 1.806691, 6.121737], [4.325251, 5.604529, 6.116411], [6.521623, 3.948639, 5.819711], [3.303066, -0.388199, 6.114161]]}, "relaxed_by_dft_angstrom": {"symbols": ["Ir", "Ir", "Ir", "Ir", "Ir", "Ir", "Ir", "Ir", "Ir", "Ir", "Ir", "Ir", "Ir", "Ir", "Ir", "Ir", "Ir", "Ir", "Ir", "Ir", "Ir", "Ir", "Ir", "Ir", "Ir", "Ir", "Ir", "Ir", "Ir", "Ir", "Ir", "Ir", "Ir", "Ir", "Ir", "Ir", "Ir", "Ir", "Ir", "Ir", "Ir", "Ir", "Ir", "Ir", "Ir", "Ir", "Ir", "Ag", "Ir", "Ir", "Ir", "Ir", "Ir", "Ir", "Ir", "Ir", "Ir", "Ir", "Ir", "Ir", "Ir", "Ir", "Ir", "Ir", "Ir", "Ir", "Ir", "Ir", "Ir", "Ir", "Ir", "Ir", "Ir", "Ir", "Ir", "Ir", "Ir", "Ir", "Ir", "Ir", "Ir", "Ir", "Ir", "Ir", "Ir", "Ir", "Ir", "Ir", "Ir", "Ir", "Ir", "Ir", "Ir", "Ir", "Ir", "Ir", "Ir", "Ir", "Ir", "Ir"], "cell": [[8.154992, -2.718331, 0.0], [2.718331, 8.154992, 0.0], [0.0, 0.0, 19.742347]], "positions": [[7.872456, 2.587511, 15.988045], [2.449333, 2.563216, 15.983945], [2.455591, 5.304242, 15.687968], [10.624326, 5.321984, 15.994404], [7.912666, -0.147849, 15.989227], [9.256053, 3.923366, 17.818136], [3.816109, 3.955118, 17.817929], [6.519797, 1.221204, 17.820617], [1.101968, 1.222591, 17.856942], [9.265576, 1.221888, 17.819148], [10.590119, 5.287369, 0.009988], [7.889777, -0.119154, 0.011566], [7.903653, 2.555601, 0.014897], [2.48438, 2.587219, 0.011235], [2.461694, 5.294137, 0.01262], [1.115236, 1.206853, 1.894769], [9.279593, 1.224687, 1.943999], [9.257793, 3.921827, 1.956029], [3.824139, 3.950847, 1.95278], [6.515064, 1.214097, 1.953936], [2.450384, 2.550781, 3.797716], [2.468694, 5.29953, 4.073411], [5.197596, 2.589034, 3.788541], [7.953887, -0.170469, 3.698513], [7.880879, 2.561991, 3.790833], [8.717728, 2.336986, 13.651414], [2.715539, 3.448904, 13.65563], [10.315132, 4.493093, 13.661216], [7.042843, 0.176509, 13.66373], [1.087328, 1.250661, 13.958262], [2.437267, 5.346452, 11.784029], [4.612243, 3.712386, 11.821382], [6.777341, 2.083931, 11.829948], [8.974942, 0.432239, 11.826441], [8.411972, 4.237049, 11.831156], [7.076617, 0.184054, 9.876491], [1.07403, 1.26239, 9.888022], [8.668214, 2.329534, 9.892045], [2.724966, 3.413485, 9.886218], [10.314505, 4.532743, 9.899379], [8.985938, 0.450777, 7.983327], [2.961964, 1.511562, 7.94542], [2.447893, 5.351216, 8.001338], [4.614613, 3.716648, 7.953681], [6.76712, 2.117544, 7.982616], [2.695204, 3.465389, 6.128016], [10.323875, 4.513695, 6.127926], [7.036681, 0.220736, 6.037554], [1.125503, 1.213202, 5.835818], [8.751515, 2.384174, 6.118567], [2.435617, -0.12983, 15.989365], [7.888641, 5.280019, 15.983918], [5.175429, -0.129339, 15.689352], [5.186196, 2.603614, 15.992501], [5.195658, 5.289977, 15.985601], [3.818271, 1.205931, 17.816297], [6.534903, -1.484315, 17.821173], [3.80772, 6.658269, 17.818611], [6.536672, 3.936789, 17.856267], [6.550699, 6.654842, 17.816231], [5.154595, 2.573836, 0.013077], [5.174063, 5.317903, 0.017717], [2.46721, -0.164941, 0.009095], [7.914028, 5.298125, 0.010012], [5.175606, -0.14382, 0.00989], [6.542739, 3.927905, 1.920109], [6.548073, 6.648822, 1.94983], [3.82035, 1.205152, 1.948913], [6.530434, -1.49409, 1.944343], [3.799913, 6.651706, 1.952331], [7.88387, 5.275976, 3.788995], [5.153422, -0.154372, 4.018931], [10.621153, 5.332025, 3.786039], [5.19513, 5.281469, 3.788943], [2.430606, -0.13762, 3.776201], [3.280897, -0.376278, 13.655306], [8.152504, 6.17211, 13.660061], [4.879471, 1.782639, 13.654583], [4.322568, 5.608349, 13.661895], [6.527525, 3.970757, 13.961418], [5.160076, -0.098795, 11.793001], [7.34219, -1.721962, 11.831442], [4.069152, 7.519243, 11.827969], [6.257834, 5.860257, 11.82545], [2.975747, 1.516833, 11.826047], [4.365463, 5.62247, 9.900172], [6.515627, 3.986822, 9.893037], [3.236963, -0.38378, 9.890843], [8.166655, 6.14188, 9.892945], [4.878342, 1.81924, 9.884565], [6.260263, 5.86788, 7.957195], [8.417652, 4.23992, 7.95851], [5.145192, -0.102738, 8.006716], [7.341335, -1.742502, 7.974551], [4.064545, 7.526435, 7.949952], [8.122214, 6.145846, 6.122774], [4.82664, 1.814324, 6.119353], [4.323063, 5.611979, 6.115856], [6.520298, 3.957403, 5.825348], [3.301538, -0.383935, 6.115964]]}}], "run_times": ["r²SCAN equation of state in the DFT code (1 atoms): 7 s on 16 vCPUs (AMD EPYC).", "vibrations with the learned potential PET-OMat (108 atoms): 88 s on 16 vCPUs (AMD EPYC).", "search for sites, and vibrations, with the learned potential PET-OMat, 4 runs (88 to 108 atoms): 119 to 223 s each on 16 vCPUs (AMD EPYC).", "r²SCAN relaxation, 13 runs (88 to 108 atoms): 32 to 913 s each on 16 vCPUs (AMD EPYC, Intel Xeon).", "search for the boundary's structure with the learned potential PET-OMat, 3 runs (88 to 100 atoms): 63 to 69 s each on 16 vCPUs (AMD EPYC)."]}